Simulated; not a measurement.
{"material": "Rh in Ru at 900 K", "family": "solutes at the grain boundaries of liners, plugs and other chip metals", "design": {"metal": "Ru", "solute": "Rh", "kelvin": 900}, "subject": "A solute's segregation to high-angle grain boundaries of a metal", "method": "The DFT code: r²SCAN with PAW at 420 eV and Gaussian smearing of 0.2 eV, extrapolated to none, with spin where the host is Co, and a starting spin on solutes that may keep one. One solute lies in a crystal of 96 to 128 atoms, or at one of three high-angle boundaries in a periodic bicrystal of 80 to 112. The learned potential PET-OMat (or PET-MAD, for Ti, and for O and F in Co, Mo and W) picks up to four sites at each, and DFT relaxes them. The boundaries' widths, the harmonic vibrations and the thermal expansion come from such a potential. White and Coghlan's isotherm combines the sites. Each energy is corrected, from DFT's stress, for the strain that the cell would release if the grain could swell or the boundary widen. The boundary's stiffness is the potential's.", "check_against_measurements": {"summary": "No usable free energy of one solute was found measured in any of these metals, so the checks are on others. On fourteen pairs in Cu, Ni, Al, Pt and Nb, the change between two solutes was 0.28 eV off, against 0.46 for predicting no change, and on ten in Fe it was 0.55 against 0.35, mostly since P and S were 1.1 and 0.7 eV too strong, with nearly every large change in the right direction. The measured values were about 0.6 of ours, so the error grows with the strength. Four pairs in hcp metals were checked, which is too few for a verdict. Ca and Y in Mg (−0.37 and −0.25 eV) were near the −0.32 and −0.27 that we derived from single boundaries' profiles (Mouhib 2024, whose own value from the peak is about −0.16, and Robson 2016). Co and Cr in Zr were too strong by 1.2 and 0.5 eV, against tracer diffusion's −0.07 and 0 (Corvalán Moya 2007), and the cause is unchecked. In an as-grown Ru film, which needn't be at equilibrium, one impurity that segregates in our calculation wasn't enriched at the boundaries (Wang and co-workers). Nothing checks the deepest site or the added volume, and the clean boundaries' energies, which the reports print, failed a check against hot metals, by threefold in W and Mo.", "properties": {"free energy of segregation to the boundaries": {"bar": "unchecked", "least_change_taken_as_resolved": "0.7 eV"}}, "failed": {"a clean boundary's energy": "an error in a change of 0.60 in the logarithm, against a bar of 0.30 and 0.50 for predicting no change"}}, "limits": "Three ordered boundaries stand for a polycrystal's. The sites fill independently, so solutes neither attract nor repel one another, beyond their own images 5 to 10 Å away. Whether the solute would dissolve or precipitate isn't tested. A site is set aside if the boundary rebuilds around it and stays so without the solute. In the small cell one grain can slide about 1 Å towards a solute. Such sites are kept, and their number is rough. A solute with no preference comes out near −0.05 eV, since the sites that are counted can make several monolayers. The boundaries in Ti, hcp Co and Au include twins or other boundaries of low energy, since some that are more general rebuild in the potential. r²SCAN in the DFT code gives hcp Co a fault of −75 mJ/m², against a measured 27 (Korner 1983), and magnetises Pd, which is held nonmagnetic here. The causes are unchecked. A solute with spin starts from one state in each cell, and no lower one is sought. In test cells of non-magnetic metals, of which only Cu's had a grain boundary, other starts lowered none by more than 0.13 eV, except Co in Au (0.7 eV). At the twist boundaries of Ti and hcp Co, the k-mesh lacks some of the cell's symmetry along its long axis, which the DFT code may warn of. The effect wasn't measured.", "values": [{"property": "volume that one dissolved atom adds", "value": 0.18, "unit": "Å³"}, {"property": "free energy of segregation to the boundaries", "value": -0.189, "unit": "eV"}, {"property": "segregation energy at the deepest site that was calculated", "value": -0.24, "unit": "eV"}], "free_energy_of_segregation_eV_by_kelvin": {"400": -0.178, "500": -0.176, "600": -0.177, "700": -0.18, "800": -0.184, "900": -0.189}, "report": "Ru is hcp here, with a = 2.704 Å, c = 4.262 Å and a bulk modulus of 339 GPa.\nIn the grain, Rh (in place of one Ru, 12 neighbours at 2.65–2.71 Å and the next at 3.78) changes the volume by +0.18 Å³, or +1% of one Ru atom's. The learned potential PET-OMat relaxed that cell, and r²SCAN's forces on it were too small to ask for a further step.\nThe energy to move one Rh from the grain to each site, without vibrations, so that a negative one attracts it. The learned potential PET-OMat picked and first relaxed these sites, and r²SCAN in the DFT code relaxed them further wherever its forces asked for that. A site's number names a place in that clean boundary, and is the same for every solute in this metal. Its count can take in other sites that are nearly alike.\n  Σ7(21-30) tilt, clean 1.90 J/m² at 0 K:\n    -0.24 eV, counted as 6.6 sites/nm² (in place of one Ru, 0.0 Å from site 2, 10 neighbours at 2.59–2.82 Å and the next at 3.66)\n    -0.13 eV, counted as 6.6 sites/nm² (in place of one Ru, 0.0 Å from site 1, 10 neighbours at 2.43–2.69 Å and the next at 3.62)\n    -0.08 eV, counted as 6.6 sites/nm² (in place of one Ru, 0.0 Å from site 3, 11 neighbours at 2.42–3.17 Å and the next at 3.64)\n  (11-22) twin, clean 0.77 J/m² at 0 K:\n    -0.10 eV, counted as 8.5 sites/nm² (in place of one Ru, 0.0 Å from site 3, with like sites only 2.65 Å apart, 12 neighbours at 2.65–2.76 Å and the next at 3.79)\n    -0.06 eV, counted as 16.9 sites/nm² (in place of one Ru, 0.0 Å from site 1, with like sites only 2.50 Å apart, 11 neighbours at 2.53–2.76 Å and the next at 3.65)\n    -0.04 eV, counted as 42.3 sites/nm² (in place of one Ru, 0.0 Å from site 4, with like sites only 2.63 Å apart, 12 neighbours at 2.64–2.74 Å and the next at 3.75)\n    Sites set aside, since the metal stayed rebuilt in the potential once the solute was gone: 1.\n  Σ7(0001) twist, clean 1.19 J/m² at 0 K:\n    -0.22 eV, counted as 6.8 sites/nm² (in place of one Ru, 0.4 Å from site 3, 10 neighbours at 2.45–2.76 Å and the next at 3.37)\n    -0.21 eV, counted as 6.8 sites/nm² (in place of one Ru, 0.0 Å from site 14, 12 neighbours at 2.63–2.83 Å and the next at 3.73)\n    -0.17 eV, counted as 2.3 sites/nm² (in place of one Ru, 0.0 Å from site 10, 12 neighbours at 2.54–3.10 Å and the next at 3.55)\nTo the three boundaries together, at 900 K and a quarter of a monolayer, the free energy of segregation is -0.19 eV. It would be -0.19 without the vibrations and thermal expansion, which are the learned potential's, on the structures that it relaxed.", "cells": [{"cell": "clean grain", "k_mesh": [5, 5, 5], "energy_eV": -565507.420461315, "stress_GPa": [[-0.1759, 0.0, -0.0], [0.0, -0.1759, -0.0], [-0.0, -0.0, -0.1115]], "total_site_moment_bohr_magnetons": 0.0, "start_made_by": "the ideal lattice", "start_angstrom": {"symbols": ["Ru", "Ru", "Ru", "Ru", "Ru", "Ru", "Ru", "Ru", "Ru", "Ru", "Ru", "Ru", "Ru", "Ru", "Ru", "Ru", "Ru", "Ru", "Ru", "Ru", "Ru", "Ru", "Ru", "Ru", "Ru", "Ru", "Ru", "Ru", "Ru", "Ru", "Ru", "Ru", "Ru", "Ru", "Ru", "Ru", "Ru", "Ru", "Ru", "Ru", "Ru", "Ru", "Ru", "Ru", "Ru", "Ru", "Ru", "Ru", "Ru", "Ru", "Ru", "Ru", "Ru", "Ru", "Ru", "Ru", "Ru", "Ru", "Ru", "Ru", "Ru", "Ru", "Ru", "Ru", "Ru", "Ru", "Ru", "Ru", "Ru", "Ru", "Ru", "Ru", "Ru", "Ru", "Ru", "Ru", "Ru", "Ru", "Ru", "Ru", "Ru", "Ru", "Ru", "Ru", "Ru", "Ru", "Ru", "Ru", "Ru", "Ru", "Ru", "Ru", "Ru", "Ru", "Ru", "Ru"], "cell": [[10.8148, 0.0, 0.0], [-5.4074, 9.365892, 0.0], [0.0, 0.0, 12.7848]], "positions": [[0.0, 0.0, 0.0], [0.0, 1.560982, 2.1308], [0.0, 0.0, 4.2616], [0.0, 1.560982, 6.3924], [0.0, 0.0, 8.5232], [0.0, 1.560982, 10.654], [-1.35185, 2.341473, 0.0], [-1.35185, 3.902455, 2.1308], [-1.35185, 2.341473, 4.2616], [-1.35185, 3.902455, 6.3924], [-1.35185, 2.341473, 8.5232], [-1.35185, 3.902455, 10.654], [-2.7037, 4.682946, 0.0], [-2.7037, 6.243928, 2.1308], [-2.7037, 4.682946, 4.2616], [-2.7037, 6.243928, 6.3924], [-2.7037, 4.682946, 8.5232], [-2.7037, 6.243928, 10.654], [-4.05555, 7.024419, 0.0], [-4.05555, 8.585401, 2.1308], [-4.05555, 7.024419, 4.2616], [-4.05555, 8.585401, 6.3924], [-4.05555, 7.024419, 8.5232], [-4.05555, 8.585401, 10.654], [2.7037, 0.0, 0.0], [2.7037, 1.560982, 2.1308], [2.7037, 0.0, 4.2616], [2.7037, 1.560982, 6.3924], [2.7037, 0.0, 8.5232], [2.7037, 1.560982, 10.654], [1.35185, 2.341473, 0.0], [1.35185, 3.902455, 2.1308], [1.35185, 2.341473, 4.2616], [1.35185, 3.902455, 6.3924], [1.35185, 2.341473, 8.5232], [1.35185, 3.902455, 10.654], [0.0, 4.682946, 0.0], [0.0, 6.243928, 2.1308], [0.0, 4.682946, 4.2616], [0.0, 6.243928, 6.3924], [0.0, 4.682946, 8.5232], [0.0, 6.243928, 10.654], [-1.35185, 7.024419, 0.0], [-1.35185, 8.585401, 2.1308], [-1.35185, 7.024419, 4.2616], [-1.35185, 8.585401, 6.3924], [-1.35185, 7.024419, 8.5232], [-1.35185, 8.585401, 10.654], [5.4074, 0.0, 0.0], [5.4074, 1.560982, 2.1308], [5.4074, 0.0, 4.2616], [5.4074, 1.560982, 6.3924], [5.4074, 0.0, 8.5232], [5.4074, 1.560982, 10.654], [4.05555, 2.341473, 0.0], [4.05555, 3.902455, 2.1308], [4.05555, 2.341473, 4.2616], [4.05555, 3.902455, 6.3924], [4.05555, 2.341473, 8.5232], [4.05555, 3.902455, 10.654], [2.7037, 4.682946, 0.0], [2.7037, 6.243928, 2.1308], [2.7037, 4.682946, 4.2616], [2.7037, 6.243928, 6.3924], [2.7037, 4.682946, 8.5232], [2.7037, 6.243928, 10.654], [1.35185, 7.024419, 0.0], [1.35185, 8.585401, 2.1308], [1.35185, 7.024419, 4.2616], [1.35185, 8.585401, 6.3924], [1.35185, 7.024419, 8.5232], [1.35185, 8.585401, 10.654], [8.1111, 0.0, 0.0], [8.1111, 1.560982, 2.1308], [8.1111, 0.0, 4.2616], [8.1111, 1.560982, 6.3924], [8.1111, 0.0, 8.5232], [8.1111, 1.560982, 10.654], [6.75925, 2.341473, 0.0], [6.75925, 3.902455, 2.1308], [6.75925, 2.341473, 4.2616], [6.75925, 3.902455, 6.3924], [6.75925, 2.341473, 8.5232], [6.75925, 3.902455, 10.654], [5.4074, 4.682946, 0.0], [5.4074, 6.243928, 2.1308], [5.4074, 4.682946, 4.2616], [5.4074, 6.243928, 6.3924], [5.4074, 4.682946, 8.5232], [5.4074, 6.243928, 10.654], [4.05555, 7.024419, 0.0], [4.05555, 8.585401, 2.1308], [4.05555, 7.024419, 4.2616], [4.05555, 8.585401, 6.3924], [4.05555, 7.024419, 8.5232], [4.05555, 8.585401, 10.654]]}, "relaxed_by_dft_angstrom": {"symbols": ["Ru", "Ru", "Ru", "Ru", "Ru", "Ru", "Ru", "Ru", "Ru", "Ru", "Ru", "Ru", "Ru", "Ru", "Ru", "Ru", "Ru", "Ru", "Ru", "Ru", "Ru", "Ru", "Ru", "Ru", "Ru", "Ru", "Ru", "Ru", "Ru", "Ru", "Ru", "Ru", "Ru", "Ru", "Ru", "Ru", "Ru", "Ru", "Ru", "Ru", "Ru", "Ru", "Ru", "Ru", "Ru", "Ru", "Ru", "Ru", "Ru", "Ru", "Ru", "Ru", "Ru", "Ru", "Ru", "Ru", "Ru", "Ru", "Ru", "Ru", "Ru", "Ru", "Ru", "Ru", "Ru", "Ru", "Ru", "Ru", "Ru", "Ru", "Ru", "Ru", "Ru", "Ru", "Ru", "Ru", "Ru", "Ru", "Ru", "Ru", "Ru", "Ru", "Ru", "Ru", "Ru", "Ru", "Ru", "Ru", "Ru", "Ru", "Ru", "Ru", "Ru", "Ru", "Ru", "Ru"], "cell": [[10.8148, 0.0, 0.0], [-5.4074, 9.365892, 0.0], [0.0, 0.0, 12.7848]], "positions": [[-0.0, -0.0, -0.0], [0.0, 1.560982, 2.1308], [-0.0, -0.0, 4.2616], [0.0, 1.560982, 6.3924], [-0.0, -0.0, 8.5232], [0.0, 1.560982, 10.654], [-1.35185, 2.341473, -0.0], [-1.35185, 3.902455, 2.1308], [-1.35185, 2.341473, 4.2616], [-1.35185, 3.902455, 6.3924], [-1.35185, 2.341473, 8.5232], [-1.35185, 3.902455, 10.654], [-2.7037, 4.682946, -0.0], [-2.7037, 6.243928, 2.1308], [-2.7037, 4.682946, 4.2616], [-2.7037, 6.243928, 6.3924], [-2.7037, 4.682946, 8.5232], [-2.7037, 6.243928, 10.654], [-4.05555, 7.024419, -0.0], [-4.05555, 8.585401, 2.1308], [-4.05555, 7.024419, 4.2616], [-4.05555, 8.585401, 6.3924], [-4.05555, 7.024419, 8.5232], [-4.05555, 8.585401, 10.654], [2.7037, -0.0, -0.0], [2.7037, 1.560982, 2.1308], [2.7037, -0.0, 4.2616], [2.7037, 1.560982, 6.3924], [2.7037, -0.0, 8.5232], [2.7037, 1.560982, 10.654], [1.35185, 2.341473, -0.0], [1.35185, 3.902455, 2.1308], [1.35185, 2.341473, 4.2616], [1.35185, 3.902455, 6.3924], [1.35185, 2.341473, 8.5232], [1.35185, 3.902455, 10.654], [-0.0, 4.682946, -0.0], [0.0, 6.243928, 2.1308], [-0.0, 4.682946, 4.2616], [0.0, 6.243928, 6.3924], [-0.0, 4.682946, 8.5232], [0.0, 6.243928, 10.654], [-1.35185, 7.024419, -0.0], [-1.35185, 8.585401, 2.1308], [-1.35185, 7.024419, 4.2616], [-1.35185, 8.585401, 6.3924], [-1.35185, 7.024419, 8.5232], [-1.35185, 8.585401, 10.654], [5.4074, -0.0, -0.0], [5.4074, 1.560982, 2.1308], [5.4074, -0.0, 4.2616], [5.4074, 1.560982, 6.3924], [5.4074, -0.0, 8.5232], [5.4074, 1.560982, 10.654], [4.05555, 2.341473, -0.0], [4.05555, 3.902455, 2.1308], [4.05555, 2.341473, 4.2616], [4.05555, 3.902455, 6.3924], [4.05555, 2.341473, 8.5232], [4.05555, 3.902455, 10.654], [2.7037, 4.682946, -0.0], [2.7037, 6.243928, 2.1308], [2.7037, 4.682946, 4.2616], [2.7037, 6.243928, 6.3924], [2.7037, 4.682946, 8.5232], [2.7037, 6.243928, 10.654], [1.35185, 7.024419, -0.0], [1.35185, 8.585401, 2.1308], [1.35185, 7.024419, 4.2616], [1.35185, 8.585401, 6.3924], [1.35185, 7.024419, 8.5232], [1.35185, 8.585401, 10.654], [8.1111, -0.0, -0.0], [8.1111, 1.560982, 2.1308], [8.1111, -0.0, 4.2616], [8.1111, 1.560982, 6.3924], [8.1111, -0.0, 8.5232], [8.1111, 1.560982, 10.654], [6.75925, 2.341473, -0.0], [6.75925, 3.902455, 2.1308], [6.75925, 2.341473, 4.2616], [6.75925, 3.902455, 6.3924], [6.75925, 2.341473, 8.5232], [6.75925, 3.902455, 10.654], [5.4074, 4.682946, -0.0], [5.4074, 6.243928, 2.1308], [5.4074, 4.682946, 4.2616], [5.4074, 6.243928, 6.3924], [5.4074, 4.682946, 8.5232], [5.4074, 6.243928, 10.654], [4.05555, 7.024419, -0.0], [4.05555, 8.585401, 2.1308], [4.05555, 7.024419, 4.2616], [4.05555, 8.585401, 6.3924], [4.05555, 7.024419, 8.5232], [4.05555, 8.585401, 10.654]]}}, {"cell": "grain with one Rh", "site": "in place of one Ru, 12 neighbours at 2.65–2.71 Å and the next at 3.78", "energy_from_the_grain_eV": 0.0, "k_mesh": [5, 5, 5], "energy_eV": -566031.9691635187, "stress_GPa": [[-0.2039, -0.0, -0.0], [-0.0, -0.2039, -0.0], [-0.0, -0.0, -0.1968]], "total_site_moment_bohr_magnetons": 0.0, "start_made_by": "relaxation in the learned potential PET-OMat", "start_angstrom": {"symbols": ["Rh", "Ru", "Ru", "Ru", "Ru", "Ru", "Ru", "Ru", "Ru", "Ru", "Ru", "Ru", "Ru", "Ru", "Ru", "Ru", "Ru", "Ru", "Ru", "Ru", "Ru", "Ru", "Ru", "Ru", "Ru", "Ru", "Ru", "Ru", "Ru", "Ru", "Ru", "Ru", "Ru", "Ru", "Ru", "Ru", "Ru", "Ru", "Ru", "Ru", "Ru", "Ru", "Ru", "Ru", "Ru", "Ru", "Ru", "Ru", "Ru", "Ru", "Ru", "Ru", "Ru", "Ru", "Ru", "Ru", "Ru", "Ru", "Ru", "Ru", "Ru", "Ru", "Ru", "Ru", "Ru", "Ru", "Ru", "Ru", "Ru", "Ru", "Ru", "Ru", "Ru", "Ru", "Ru", "Ru", "Ru", "Ru", "Ru", "Ru", "Ru", "Ru", "Ru", "Ru", "Ru", "Ru", "Ru", "Ru", "Ru", "Ru", "Ru", "Ru", "Ru", "Ru", "Ru", "Ru"], "cell": [[10.8148, 0.0, 0.0], [-5.4074, 9.365892, 0.0], [0.0, 0.0, 12.7848]], "positions": [[0.000944, 0.003896, 0.004883], [0.000944, 1.569109, 2.147242], [0.000944, 0.003896, 4.268755], [0.000944, 1.565604, 6.397283], [0.000944, 0.003896, 8.525811], [0.000944, 1.569109, 10.647324], [-1.352062, 2.352875, 0.004883], [-1.351447, 3.907606, 2.136713], [-1.350564, 2.346101, 4.265401], [-1.350706, 3.906268, 6.397283], [-1.350564, 2.346101, 8.529166], [-1.351447, 3.907606, 10.657853], [-2.701968, 4.687297, 0.004883], [-2.70194, 6.246728, 2.136713], [-2.702849, 4.686788, 4.267307], [-2.702728, 6.248039, 6.397283], [-2.702849, 4.686788, 8.527259], [-2.70194, 6.246728, 10.657853], [-4.048685, 7.023561, 0.004883], [-4.050942, 8.587182, 2.147242], [-4.053801, 7.028246, 4.265401], [-4.053978, 8.588935, 6.397283], [-4.053801, 7.028246, 8.529166], [-4.050942, 8.587182, 10.647324], [2.711722, 0.001146, 0.004883], [2.704137, 1.564586, 2.133976], [2.705107, 0.003234, 4.265401], [2.704435, 1.564758, 6.397283], [2.705107, 0.003234, 8.529166], [2.704137, 1.564586, 10.66059], [1.353951, 2.352875, 0.004883], [1.353335, 3.907606, 2.136713], [1.352452, 2.346101, 4.265401], [1.352595, 3.906268, 6.397283], [1.352452, 2.346101, 8.529166], [1.353335, 3.907606, 10.657853], [0.000944, 4.686739, 0.004883], [0.000944, 6.247824, 2.135574], [0.000944, 4.687542, 4.265998], [0.000944, 6.247824, 6.397283], [0.000944, 4.687542, 8.528568], [0.000944, 6.247824, 10.658993], [-1.350996, 7.028367, 0.004883], [-1.349549, 8.589139, 2.136713], [-1.3503, 7.027966, 4.265998], [-1.351078, 8.589166, 6.397283], [-1.3503, 7.027966, 8.528568], [-1.349549, 8.589139, 10.657853], [5.408344, 0.002987, 0.004883], [5.408344, 1.565143, 2.136849], [5.408344, 0.004004, 4.267307], [5.408344, 1.565114, 6.397283], [5.408344, 0.004004, 8.527259], [5.408344, 1.565143, 10.657717], [4.0571, 2.345719, 0.004883], [4.056723, 3.906219, 2.136849], [4.055841, 2.344992, 4.266442], [4.056698, 3.906233, 6.397283], [4.055841, 2.344992, 8.528124], [4.056723, 3.906219, 10.657717], [2.703857, 4.687297, 0.004883], [2.703828, 6.246728, 2.136713], [2.704738, 4.686788, 4.267307], [2.704616, 6.248039, 6.397283], [2.704738, 4.686788, 8.527259], [2.703828, 6.246728, 10.657853], [1.352884, 7.028367, 0.004883], [1.351437, 8.589139, 2.136713], [1.352189, 7.027966, 4.265998], [1.352966, 8.589166, 6.397283], [1.352189, 7.027966, 8.528568], [1.351437, 8.589139, 10.657853], [8.104966, 0.001146, 0.004883], [8.112551, 1.564586, 2.133976], [8.111581, 0.003234, 4.265401], [8.112253, 1.564758, 6.397283], [8.111581, 0.003234, 8.529166], [8.112551, 1.564586, 10.66059], [6.759589, 2.345719, 0.004883], [6.759965, 3.906219, 2.136849], [6.760848, 2.344992, 4.266442], [6.75999, 3.906233, 6.397283], [6.760848, 2.344992, 8.528124], [6.759965, 3.906219, 10.657717], [5.408344, 4.686143, 0.004883], [5.408344, 6.24841, 2.133976], [5.408344, 4.687597, 4.266442], [5.408344, 6.248066, 6.397283], [5.408344, 4.687597, 8.528124], [5.408344, 6.24841, 10.66059], [4.050573, 7.023561, 0.004883], [4.052831, 8.587182, 2.147242], [4.055689, 7.028246, 4.265401], [4.055866, 8.588935, 6.397283], [4.055689, 7.028246, 8.529166], [4.052831, 8.587182, 10.647324]]}, "relaxed_by_dft_angstrom": {"symbols": ["Rh", "Ru", "Ru", "Ru", "Ru", "Ru", "Ru", "Ru", "Ru", "Ru", "Ru", "Ru", "Ru", "Ru", "Ru", "Ru", "Ru", "Ru", "Ru", "Ru", "Ru", "Ru", "Ru", "Ru", "Ru", "Ru", "Ru", "Ru", "Ru", "Ru", "Ru", "Ru", "Ru", "Ru", "Ru", "Ru", "Ru", "Ru", "Ru", "Ru", "Ru", "Ru", "Ru", "Ru", "Ru", "Ru", "Ru", "Ru", "Ru", "Ru", "Ru", "Ru", "Ru", "Ru", "Ru", "Ru", "Ru", "Ru", "Ru", "Ru", "Ru", "Ru", "Ru", "Ru", "Ru", "Ru", "Ru", "Ru", "Ru", "Ru", "Ru", "Ru", "Ru", "Ru", "Ru", "Ru", "Ru", "Ru", "Ru", "Ru", "Ru", "Ru", "Ru", "Ru", "Ru", "Ru", "Ru", "Ru", "Ru", "Ru", "Ru", "Ru", "Ru", "Ru", "Ru", "Ru"], "cell": [[10.8148, 0.0, 0.0], [-5.4074, 9.365892, 0.0], [0.0, 0.0, 12.7848]], "positions": [[0.000944, 0.003896, 0.004883], [0.000944, 1.569109, 2.147242], [0.000944, 0.003896, 4.268755], [0.000944, 1.565604, 6.397283], [0.000944, 0.003896, 8.525811], [0.000944, 1.569109, 10.647324], [-1.352063, 2.352875, 0.004883], [-1.351447, 3.907606, 2.136713], [-1.350564, 2.346101, 4.265401], [-1.350706, 3.906268, 6.397283], [-1.350564, 2.346101, 8.529166], [-1.351447, 3.907606, 10.657853], [-2.701968, 4.687297, 0.004883], [-2.70194, 6.246728, 2.136713], [-2.702849, 4.686788, 4.267307], [-2.702728, 6.248039, 6.397283], [-2.702849, 4.686788, 8.527259], [-2.70194, 6.246728, 10.657853], [-4.048685, 7.023561, 0.004883], [-4.050942, 8.587182, 2.147242], [-4.053801, 7.028246, 4.265401], [-4.053978, 8.588935, 6.397283], [-4.053801, 7.028246, 8.529166], [-4.050942, 8.587182, 10.647324], [2.711722, 0.001146, 0.004883], [2.704137, 1.564586, 2.133976], [2.705107, 0.003234, 4.265401], [2.704435, 1.564758, 6.397283], [2.705107, 0.003234, 8.529166], [2.704137, 1.564586, 10.66059], [1.353951, 2.352875, 0.004883], [1.353335, 3.907606, 2.136713], [1.352452, 2.346101, 4.265401], [1.352594, 3.906268, 6.397283], [1.352452, 2.346101, 8.529166], [1.353335, 3.907606, 10.657853], [0.000944, 4.686739, 0.004883], [0.000944, 6.247824, 2.135574], [0.000944, 4.687542, 4.265998], [0.000944, 6.247824, 6.397283], [0.000944, 4.687542, 8.528568], [0.000944, 6.247824, 10.658993], [-1.350996, 7.028367, 0.004883], [-1.349549, 8.589139, 2.136713], [-1.3503, 7.027966, 4.265998], [-1.351078, 8.589166, 6.397283], [-1.3503, 7.027966, 8.528568], [-1.349549, 8.589139, 10.657853], [5.408344, 0.002987, 0.004883], [5.408344, 1.565143, 2.136849], [5.408344, 0.004004, 4.267307], [5.408344, 1.565114, 6.397283], [5.408344, 0.004004, 8.527259], [5.408344, 1.565143, 10.657717], [4.0571, 2.345719, 0.004883], [4.056723, 3.906219, 2.136849], [4.055841, 2.344992, 4.266442], [4.056698, 3.906233, 6.397283], [4.055841, 2.344992, 8.528124], [4.056723, 3.906219, 10.657717], [2.703857, 4.687297, 0.004883], [2.703828, 6.246728, 2.136713], [2.704738, 4.686788, 4.267307], [2.704616, 6.248039, 6.397283], [2.704738, 4.686788, 8.527259], [2.703828, 6.246728, 10.657853], [1.352884, 7.028367, 0.004883], [1.351437, 8.589139, 2.136713], [1.352189, 7.027966, 4.265998], [1.352966, 8.589166, 6.397283], [1.352189, 7.027966, 8.528568], [1.351437, 8.589139, 10.657853], [8.104966, 0.001146, 0.004883], [8.112551, 1.564586, 2.133976], [8.111581, 0.003234, 4.265401], [8.112253, 1.564758, 6.397283], [8.111581, 0.003234, 8.529166], [8.112551, 1.564586, 10.66059], [6.759589, 2.345719, 0.004883], [6.759965, 3.906219, 2.136849], [6.760848, 2.344992, 4.266442], [6.75999, 3.906233, 6.397283], [6.760848, 2.344992, 8.528124], [6.759965, 3.906219, 10.657717], [5.408344, 4.686143, 0.004883], [5.408344, 6.24841, 2.133976], [5.408344, 4.687597, 4.266442], [5.408344, 6.248066, 6.397283], [5.408344, 4.687597, 8.528124], [5.408344, 6.24841, 10.66059], [4.050573, 7.023561, 0.004883], [4.05283, 8.587182, 2.147242], [4.055689, 7.028246, 4.265401], [4.055866, 8.588935, 6.397283], [4.055689, 7.028246, 8.529166], [4.05283, 8.587182, 10.647324]]}}, {"cell": "clean Σ7(21-30) tilt boundary", "k_mesh": [4, 5, 2], "energy_eV": -518367.3519199305, "stress_GPa": [[-1.9468, 0.0, -0.1943], [0.0, -1.3993, 0.0], [-0.1943, 0.0, 0.2941]], "total_site_moment_bohr_magnetons": 0.0, "start_made_by": "relaxation in the learned potential PET-OMat", "start_angstrom": {"symbols": ["Ru", "Ru", "Ru", "Ru", "Ru", "Ru", "Ru", "Ru", "Ru", "Ru", "Ru", "Ru", "Ru", "Ru", "Ru", "Ru", "Ru", "Ru", "Ru", "Ru", "Ru", "Ru", "Ru", "Ru", "Ru", "Ru", "Ru", "Ru", "Ru", "Ru", "Ru", "Ru", "Ru", "Ru", "Ru", "Ru", "Ru", "Ru", "Ru", "Ru", "Ru", "Ru", "Ru", "Ru", "Ru", "Ru", "Ru", "Ru", "Ru", "Ru", "Ru", "Ru", "Ru", "Ru", "Ru", "Ru", "Ru", "Ru", "Ru", "Ru", "Ru", "Ru", "Ru", "Ru", "Ru", "Ru", "Ru", "Ru", "Ru", "Ru", "Ru", "Ru", "Ru", "Ru", "Ru", "Ru", "Ru", "Ru", "Ru", "Ru", "Ru", "Ru", "Ru", "Ru", "Ru", "Ru", "Ru", "Ru"], "cell": [[8.5232, 0.0, 0.0], [0.0, 7.153318, 0.0], [1.70464, 0.0, 19.963102]], "positions": [[2.776011, 2.467743, 15.39918], [4.81435, 0.773659, 15.719902], [2.808859, 4.809463, 16.422258], [4.910156, 3.308868, 16.615351], [2.728512, 0.270566, 17.133561], [4.891483, 5.930057, 17.470215], [2.756211, 2.788362, 18.078582], [4.881137, 1.284975, 18.338855], [2.767071, 5.379304, 18.95498], [4.892705, 3.832356, 19.229319], [2.755168, 0.773532, 19.828741], [3.191268, 6.391709, 0.158224], [1.053731, 3.332886, 0.757645], [3.179365, 1.785938, 1.031984], [1.065299, 5.880266, 1.648109], [3.190225, 4.376879, 1.908382], [1.054953, 1.235184, 2.516749], [3.217925, 6.894676, 2.853404], [1.03628, 3.856374, 3.371614], [3.137577, 2.355778, 3.564706], [1.132086, 6.391582, 4.267062], [3.170425, 4.697498, 4.587784], [1.891945, 6.044402, 14.569336], [4.115206, 4.350318, 14.248614], [1.859097, 1.232805, 13.546257], [4.0194, 6.885527, 13.353165], [1.939445, 3.847225, 12.834955], [4.038073, 2.353398, 12.4983], [1.911745, 6.365021, 11.889934], [4.048419, 4.861634, 11.62966], [1.900885, 1.802645, 11.013536], [4.036851, 0.255697, 10.739197], [1.912788, 4.350191, 10.139775], [4.033648, 2.81505, 9.847189], [1.909585, 6.909545, 9.247768], [4.045551, 5.362597, 8.973429], [1.898017, 2.303607, 8.357304], [4.034691, 0.800221, 8.097031], [1.908363, 4.811843, 7.488664], [4.006992, 3.318017, 7.15201], [1.927036, 0.279715, 6.6338], [4.087339, 5.932437, 6.440707], [1.83123, 2.814923, 5.738351], [4.054491, 1.120839, 5.417629], [7.037611, 2.467743, 15.39918], [9.07595, 0.773659, 15.719902], [7.070459, 4.809463, 16.422258], [9.171756, 3.308868, 16.615351], [6.990112, 0.270566, 17.133561], [9.153083, 5.930057, 17.470215], [7.017811, 2.788362, 18.078582], [9.142737, 1.284975, 18.338855], [7.028671, 5.379304, 18.95498], [9.154305, 3.832356, 19.229319], [7.016768, 0.773532, 19.828741], [7.452868, 6.391709, 0.158224], [5.315331, 3.332886, 0.757645], [7.440965, 1.785938, 1.031984], [5.326899, 5.880266, 1.648109], [7.451825, 4.376879, 1.908382], [5.316553, 1.235184, 2.516749], [7.479525, 6.894676, 2.853404], [5.29788, 3.856374, 3.371614], [7.399177, 2.355778, 3.564706], [5.393686, 6.391582, 4.267062], [7.432025, 4.697498, 4.587784], [6.153545, 6.044402, 14.569336], [8.376806, 4.350318, 14.248614], [6.120697, 1.232805, 13.546257], [8.281, 6.885527, 13.353165], [6.201045, 3.847225, 12.834955], [8.299673, 2.353398, 12.4983], [6.173345, 6.365021, 11.889934], [8.310019, 4.861634, 11.62966], [6.162485, 1.802645, 11.013536], [8.298451, 0.255697, 10.739197], [6.174388, 4.350191, 10.139775], [8.295248, 2.81505, 9.847189], [6.171185, 6.909545, 9.247768], [8.307151, 5.362597, 8.973429], [6.159617, 2.303607, 8.357304], [8.296291, 0.800221, 8.097031], [6.169963, 4.811843, 7.488664], [8.268592, 3.318017, 7.15201], [6.188636, 0.279715, 6.6338], [8.348939, 5.932437, 6.440707], [6.09283, 2.814923, 5.738351], [8.316091, 1.120839, 5.417629]]}, "relaxed_by_dft_angstrom": {"symbols": ["Ru", "Ru", "Ru", "Ru", "Ru", "Ru", "Ru", "Ru", "Ru", "Ru", "Ru", "Ru", "Ru", "Ru", "Ru", "Ru", "Ru", "Ru", "Ru", "Ru", "Ru", "Ru", "Ru", "Ru", "Ru", "Ru", "Ru", "Ru", "Ru", "Ru", "Ru", "Ru", "Ru", "Ru", "Ru", "Ru", "Ru", "Ru", "Ru", "Ru", "Ru", "Ru", "Ru", "Ru", "Ru", "Ru", "Ru", "Ru", "Ru", "Ru", "Ru", "Ru", "Ru", "Ru", "Ru", "Ru", "Ru", "Ru", "Ru", "Ru", "Ru", "Ru", "Ru", "Ru", "Ru", "Ru", "Ru", "Ru", "Ru", "Ru", "Ru", "Ru", "Ru", "Ru", "Ru", "Ru", "Ru", "Ru", "Ru", "Ru", "Ru", "Ru", "Ru", "Ru", "Ru", "Ru", "Ru", "Ru"], "cell": [[8.5232, 0.0, 0.0], [0.0, 7.153318, 0.0], [1.70464, 0.0, 19.963102]], "positions": [[2.792939, 2.470579, 15.385663], [4.820038, 0.774963, 15.722525], [2.79721, 4.809615, 16.422747], [4.915034, 3.316141, 16.624051], [2.727698, 0.266132, 17.116726], [4.895806, 5.927528, 17.459346], [2.752251, 2.7919, 18.072593], [4.882865, 1.288611, 18.333454], [2.772863, 5.387952, 18.953972], [4.893718, 3.840813, 19.221853], [2.755332, 0.76991, 19.826138], [3.191104, 6.395331, 0.160826], [1.052719, 3.324428, 0.765111], [3.173573, 1.777289, 1.032992], [1.063571, 5.87663, 1.65351], [3.194185, 4.373341, 1.914371], [1.05063, 1.237713, 2.527618], [3.218738, 6.89911, 2.870238], [1.031402, 3.849101, 3.362913], [3.149226, 2.355627, 3.564217], [1.126398, 6.390279, 4.264439], [3.153497, 4.694662, 4.601301], [1.875017, 6.047238, 14.582852], [4.109518, 4.351622, 14.24599], [1.870746, 1.232956, 13.545768], [4.014522, 6.8928, 13.344464], [1.940258, 3.842791, 12.851789], [4.03375, 2.350869, 12.509169], [1.915705, 6.368559, 11.895922], [4.046691, 4.86527, 11.635061], [1.895093, 1.811293, 11.014543], [4.035839, 0.264154, 10.746662], [1.912624, 4.346569, 10.142377], [4.033812, 2.818672, 9.844587], [1.910598, 6.901087, 9.240302], [4.051343, 5.353948, 8.972421], [1.899745, 2.299971, 8.351903], [4.030731, 0.796682, 8.091042], [1.912686, 4.814372, 7.477795], [4.006178, 3.322451, 7.135175], [1.931914, 0.272442, 6.6425], [4.07569, 5.932286, 6.441196], [1.836918, 2.81362, 5.740974], [4.071419, 1.118003, 5.404112], [7.054539, 2.470579, 15.385663], [9.081638, 0.774963, 15.722525], [7.05881, 4.809615, 16.422747], [9.176634, 3.316141, 16.624051], [6.989298, 0.266132, 17.116726], [9.157406, 5.927528, 17.459346], [7.013851, 2.7919, 18.072593], [9.144465, 1.288611, 18.333454], [7.034463, 5.387952, 18.953972], [9.155318, 3.840813, 19.221853], [7.016932, 0.76991, 19.826138], [7.452704, 6.395331, 0.160826], [5.314319, 3.324428, 0.765111], [7.435173, 1.777289, 1.032992], [5.325171, 5.87663, 1.65351], [7.455785, 4.373341, 1.914371], [5.31223, 1.237713, 2.527618], [7.480338, 6.89911, 2.870238], [5.293002, 3.849101, 3.362913], [7.410826, 2.355627, 3.564217], [5.387998, 6.390279, 4.264439], [7.415097, 4.694662, 4.601301], [6.136617, 6.047238, 14.582852], [8.371118, 4.351622, 14.24599], [6.132346, 1.232956, 13.545768], [8.276122, 6.8928, 13.344464], [6.201858, 3.842791, 12.851789], [8.29535, 2.350869, 12.509169], [6.177305, 6.368559, 11.895922], [8.308291, 4.86527, 11.635061], [6.156693, 1.811293, 11.014543], [8.297439, 0.264154, 10.746662], [6.174224, 4.346569, 10.142377], [8.295412, 2.818672, 9.844587], [6.172198, 6.901087, 9.240302], [8.312943, 5.353948, 8.972421], [6.161345, 2.299971, 8.351903], [8.292331, 0.796682, 8.091042], [6.174286, 4.814372, 7.477795], [8.267778, 3.322451, 7.135175], [6.193514, 0.272442, 6.6425], [8.33729, 5.932286, 6.441196], [6.098518, 2.81362, 5.740974], [8.333019, 1.118003, 5.404112]]}}, {"cell": "Σ7(21-30) tilt boundary with one Rh", "site": "in place of one Ru, 0.0 Å from site 2, 10 neighbours at 2.59–2.82 Å and the next at 3.66", "energy_from_the_grain_eV": -0.24, "k_mesh": [4, 5, 2], "energy_eV": -518892.1397321998, "stress_GPa": [[-1.8744, -0.0164, 0.0357], [-0.0164, -1.3487, 0.0675], [0.0357, 0.0675, -0.0796]], "total_site_moment_bohr_magnetons": 0.0, "start_made_by": "relaxation in the learned potential PET-OMat", "start_angstrom": {"symbols": ["Ru", "Ru", "Ru", "Ru", "Ru", "Ru", "Ru", "Ru", "Ru", "Ru", "Ru", "Ru", "Ru", "Ru", "Ru", "Ru", "Ru", "Ru", "Ru", "Ru", "Ru", "Ru", "Ru", "Ru", "Ru", "Ru", "Ru", "Ru", "Ru", "Ru", "Ru", "Ru", "Ru", "Ru", "Ru", "Ru", "Ru", "Ru", "Ru", "Ru", "Ru", "Ru", "Rh", "Ru", "Ru", "Ru", "Ru", "Ru", "Ru", "Ru", "Ru", "Ru", "Ru", "Ru", "Ru", "Ru", "Ru", "Ru", "Ru", "Ru", "Ru", "Ru", "Ru", "Ru", "Ru", "Ru", "Ru", "Ru", "Ru", "Ru", "Ru", "Ru", "Ru", "Ru", "Ru", "Ru", "Ru", "Ru", "Ru", "Ru", "Ru", "Ru", "Ru", "Ru", "Ru", "Ru", "Ru", "Ru"], "cell": [[8.5232, 0.0, 0.0], [0.0, 7.153318, 0.0], [1.70464, 0.0, 19.963102]], "positions": [[2.796922, 2.473597, 15.389319], [4.822494, 0.781046, 15.728756], [2.802986, 4.813086, 16.427619], [4.920403, 3.321178, 16.627503], [2.732615, 0.27047, 17.122063], [4.901983, 5.932133, 17.463111], [2.758108, 2.79613, 18.074899], [4.889037, 1.29435, 18.337114], [2.778981, 5.392801, 18.95808], [4.90028, 3.845432, 19.224089], [2.762809, 0.775987, 19.830103], [3.197078, 6.400823, 0.165441], [1.05926, 3.32927, 0.767391], [3.182053, 1.783876, 1.037109], [1.07056, 5.879803, 1.659301], [3.203846, 4.376928, 1.9094], [1.061556, 1.241918, 2.529332], [3.225871, 6.900475, 2.876299], [1.041769, 3.855744, 3.359009], [3.166573, 2.364074, 3.569322], [1.130542, 6.401411, 4.272157], [3.169941, 4.714721, 4.583893], [1.869593, 6.048749, 14.59132], [4.106094, 4.355425, 14.251082], [1.865795, 1.234173, 13.552428], [4.008763, 6.895137, 13.352413], [1.935123, 3.842535, 12.859634], [4.028066, 2.351732, 12.518221], [1.909703, 6.369786, 11.904102], [4.040864, 4.86585, 11.644139], [1.888594, 1.815781, 11.01918], [4.028653, 0.264952, 10.754452], [1.905344, 4.347711, 10.150556], [4.027481, 2.818224, 9.852239], [1.903378, 6.895184, 9.245574], [4.047705, 5.355266, 8.98361], [1.892305, 2.299121, 8.363595], [4.022911, 0.796779, 8.097202], [1.905113, 4.827341, 7.503077], [4.006758, 3.326157, 7.156363], [1.920656, 0.262354, 6.652138], [4.065658, 5.919205, 6.448752], [1.829762, 2.811548, 5.740539], [4.063184, 1.108864, 5.404528], [7.058973, 2.473494, 15.38884], [9.084318, 0.780896, 15.729189], [7.064874, 4.813189, 16.427347], [9.182046, 3.321034, 16.628149], [6.994411, 0.270394, 17.121744], [9.163858, 5.932051, 17.463592], [7.01996, 2.796197, 18.074232], [9.150662, 1.294144, 18.338344], [7.041023, 5.392958, 18.957155], [9.162335, 3.845512, 19.224654], [7.02349, 0.774793, 19.829949], [7.460089, 6.400506, 0.166054], [5.323008, 3.328579, 0.764815], [7.442722, 1.781924, 1.037922], [5.333403, 5.881742, 1.655499], [7.462193, 4.3769, 1.914605], [5.320432, 1.24225, 2.529293], [7.486744, 6.902999, 2.876049], [5.302891, 3.852825, 3.360039], [7.420803, 2.358587, 3.571841], [5.38835, 6.396561, 4.271158], [7.420859, 4.699137, 4.599398], [6.130938, 6.048922, 14.591378], [8.368417, 4.355113, 14.251085], [6.127998, 1.234322, 13.551835], [8.270965, 6.894711, 13.35266], [6.196805, 3.842705, 12.860617], [8.290742, 2.351711, 12.51797], [6.171219, 6.370103, 11.904766], [8.302168, 4.865881, 11.643983], [6.150184, 1.812264, 11.021964], [8.291544, 0.265045, 10.754419], [6.167025, 4.346384, 10.15346], [8.287417, 2.81898, 9.85174], [6.164065, 6.903445, 9.248142], [8.301006, 5.355826, 8.984091], [6.154359, 2.299541, 8.358964], [8.283422, 0.79675, 8.098905], [6.166854, 4.815332, 7.490312], [8.253814, 3.32451, 7.152898], [6.183061, 0.270429, 6.647278], [8.327004, 5.925646, 6.44955], [6.091348, 2.821176, 5.744475], [8.313935, 1.110757, 5.418832]]}, "relaxed_by_dft_angstrom": {"symbols": ["Ru", "Ru", "Ru", "Ru", "Ru", "Ru", "Ru", "Ru", "Ru", "Ru", "Ru", "Ru", "Ru", "Ru", "Ru", "Ru", "Ru", "Ru", "Ru", "Ru", "Ru", "Ru", "Ru", "Ru", "Ru", "Ru", "Ru", "Ru", "Ru", "Ru", "Ru", "Ru", "Ru", "Ru", "Ru", "Ru", "Ru", "Ru", "Ru", "Ru", "Ru", "Ru", "Rh", "Ru", "Ru", "Ru", "Ru", "Ru", "Ru", "Ru", "Ru", "Ru", "Ru", "Ru", "Ru", "Ru", "Ru", "Ru", "Ru", "Ru", "Ru", "Ru", "Ru", "Ru", "Ru", "Ru", "Ru", "Ru", "Ru", "Ru", "Ru", "Ru", "Ru", "Ru", "Ru", "Ru", "Ru", "Ru", "Ru", "Ru", "Ru", "Ru", "Ru", "Ru", "Ru", "Ru", "Ru", "Ru"], "cell": [[8.5232, 0.0, 0.0], [0.0, 7.153318, 0.0], [1.70464, 0.0, 19.963102]], "positions": [[2.795644, 2.472788, 15.390855], [4.824605, 0.781017, 15.729076], [2.805418, 4.813875, 16.429061], [4.920284, 3.320651, 16.625704], [2.734796, 0.270338, 17.121435], [4.903267, 5.933073, 17.46136], [2.760314, 2.796586, 18.075878], [4.891644, 1.294687, 18.335028], [2.783476, 5.394026, 18.958093], [4.902293, 3.845537, 19.222987], [2.765694, 0.77692, 19.829077], [3.201073, 6.401148, 0.165034], [1.064142, 3.330139, 0.766405], [3.183139, 1.783878, 1.035139], [1.073566, 5.878945, 1.659838], [3.207675, 4.378375, 1.906427], [1.06733, 1.241328, 2.52413], [3.227906, 6.899887, 2.872171], [1.049673, 3.853401, 3.362325], [3.176139, 2.360578, 3.563232], [1.133822, 6.403315, 4.273162], [3.182002, 4.710171, 4.578589], [1.872252, 6.047778, 14.589668], [4.105148, 4.356235, 14.250709], [1.86217, 1.23522, 13.552757], [4.008858, 6.895199, 13.35276], [1.933706, 3.842899, 12.85894], [4.026552, 2.353163, 12.520239], [1.908289, 6.37102, 11.904754], [4.037395, 4.86835, 11.645688], [1.884691, 1.816863, 11.02102], [4.026529, 0.264773, 10.753373], [1.90237, 4.347984, 10.152427], [4.024859, 2.816712, 9.851298], [1.899312, 6.892864, 9.244871], [4.045734, 5.356099, 8.985208], [1.887488, 2.301476, 8.368568], [4.017965, 0.796598, 8.10187], [1.899987, 4.819858, 7.514505], [4.003062, 3.322547, 7.15873], [1.912992, 0.268036, 6.652664], [4.057596, 5.920733, 6.449526], [1.827998, 2.813272, 5.739971], [4.051255, 1.110187, 5.415496], [7.057589, 2.472667, 15.389744], [9.086426, 0.780485, 15.730084], [7.067526, 4.813946, 16.428036], [9.181689, 3.32003, 16.626773], [6.996769, 0.270051, 17.120612], [9.164989, 5.93272, 17.462644], [7.021641, 2.796673, 18.074668], [9.153411, 1.294558, 18.337113], [7.045396, 5.394182, 18.956517], [9.164739, 3.845274, 19.223996], [7.026365, 0.77625, 19.82938], [7.463764, 6.400896, 0.165614], [5.327815, 3.328459, 0.762627], [7.445939, 1.783522, 1.0362], [5.337161, 5.881265, 1.653941], [7.467227, 4.378846, 1.913713], [5.326669, 1.242484, 2.5215], [7.489366, 6.90352, 2.873659], [5.308562, 3.854379, 3.357291], [7.427952, 2.36146, 3.569284], [5.387125, 6.402553, 4.271057], [7.427892, 4.701715, 4.592165], [6.132758, 6.048491, 14.59014], [8.368107, 4.355062, 14.250258], [6.125328, 1.234078, 13.551395], [8.271789, 6.894072, 13.353288], [6.195185, 3.843472, 12.860938], [8.288511, 2.352446, 12.517984], [6.169539, 6.369666, 11.905163], [8.298797, 4.867873, 11.645355], [6.146176, 1.813541, 11.023301], [8.289608, 0.264276, 10.753965], [6.163968, 4.346117, 10.15389], [8.284897, 2.816926, 9.85209], [6.160219, 6.90281, 9.248796], [8.297165, 5.355593, 8.986013], [6.149741, 2.297207, 8.360113], [8.279392, 0.794625, 8.104088], [6.160393, 4.814534, 7.49189], [8.24622, 3.321047, 7.155761], [6.176535, 0.269277, 6.648466], [8.328995, 5.920248, 6.451775], [6.090691, 2.822157, 5.740666], [8.298767, 1.10537, 5.423645]]}}, {"cell": "Σ7(21-30) tilt boundary with one Rh", "site": "in place of one Ru, 0.0 Å from site 1, 10 neighbours at 2.43–2.69 Å and the next at 3.62", "energy_from_the_grain_eV": -0.134, "k_mesh": [4, 5, 2], "energy_eV": -518892.03471057996, "stress_GPa": [[-1.9536, -0.0134, -0.0822], [-0.0134, -1.3738, -0.0472], [-0.0822, -0.0472, 0.1025]], "total_site_moment_bohr_magnetons": 0.0, "start_made_by": "relaxation in the learned potential PET-OMat", "start_angstrom": {"symbols": ["Ru", "Ru", "Rh", "Ru", "Ru", "Ru", "Ru", "Ru", "Ru", "Ru", "Ru", "Ru", "Ru", "Ru", "Ru", "Ru", "Ru", "Ru", "Ru", "Ru", "Ru", "Ru", "Ru", "Ru", "Ru", "Ru", "Ru", "Ru", "Ru", "Ru", "Ru", "Ru", "Ru", "Ru", "Ru", "Ru", "Ru", "Ru", "Ru", "Ru", "Ru", "Ru", "Ru", "Ru", "Ru", "Ru", "Ru", "Ru", "Ru", "Ru", "Ru", "Ru", "Ru", "Ru", "Ru", "Ru", "Ru", "Ru", "Ru", "Ru", "Ru", "Ru", "Ru", "Ru", "Ru", "Ru", "Ru", "Ru", "Ru", "Ru", "Ru", "Ru", "Ru", "Ru", "Ru", "Ru", "Ru", "Ru", "Ru", "Ru", "Ru", "Ru", "Ru", "Ru", "Ru", "Ru", "Ru", "Ru"], "cell": [[8.5232, 0.0, 0.0], [0.0, 7.153318, 0.0], [1.70464, 0.0, 19.963102]], "positions": [[2.791308, 2.479533, 15.382144], [4.815429, 0.777383, 15.728278], [2.798089, 4.815966, 16.449561], [4.920625, 3.317277, 16.624028], [2.725876, 0.273397, 17.12595], [4.90944, 5.937445, 17.466112], [2.752714, 2.780223, 18.077809], [4.885774, 1.292444, 18.340561], [2.772017, 5.400672, 18.974013], [4.891859, 3.844857, 19.223858], [2.755292, 0.775799, 19.829071], [3.193068, 6.401258, 0.168561], [1.052908, 3.328037, 0.769122], [3.174613, 1.782119, 1.038994], [1.064013, 5.878303, 1.655838], [3.195466, 4.37543, 1.918686], [1.052065, 1.240385, 2.532329], [3.218635, 6.902046, 2.876507], [1.032191, 3.853424, 3.366729], [3.148788, 2.35849, 3.570097], [1.128396, 6.394401, 4.271968], [3.154234, 4.697941, 4.607173], [1.866343, 6.060226, 14.578754], [4.114991, 4.343793, 14.250523], [1.875853, 1.230186, 13.554089], [4.013757, 6.889688, 13.352673], [1.938997, 3.844807, 12.858997], [4.034, 2.352291, 12.512504], [1.915292, 6.368508, 11.903787], [4.047055, 4.863673, 11.641729], [1.895043, 1.812145, 11.021479], [4.034842, 0.26437, 10.753118], [1.912734, 4.348741, 10.14798], [4.033027, 2.819889, 9.851028], [1.910312, 6.90316, 9.244762], [4.050856, 5.355476, 8.977726], [1.89985, 2.301697, 8.357069], [4.030289, 0.799445, 8.096927], [1.912945, 4.817322, 7.483769], [4.006188, 3.324502, 7.142024], [1.931375, 0.275073, 6.647479], [4.074832, 5.934939, 6.446533], [1.837407, 2.816856, 5.746635], [4.071622, 1.121288, 5.41084], [7.050039, 2.474306, 15.390996], [9.074894, 0.768291, 15.731365], [7.063165, 4.815591, 16.424844], [9.169592, 3.311635, 16.621019], [6.988111, 0.272068, 17.125967], [9.152566, 5.935014, 17.472235], [7.014287, 2.796068, 18.074663], [9.141232, 1.292269, 18.339488], [7.033776, 5.392195, 18.960559], [9.158115, 3.844635, 19.223245], [7.017279, 0.775051, 19.83403], [7.451158, 6.400828, 0.169686], [5.314532, 3.329205, 0.767893], [7.434608, 1.782024, 1.039604], [5.32549, 5.880055, 1.659476], [7.455411, 4.375344, 1.918402], [5.313514, 1.240725, 2.534913], [7.482284, 6.9021, 2.876819], [5.293807, 3.852009, 3.367456], [7.411653, 2.358645, 3.570332], [5.388824, 6.393865, 4.270266], [7.415996, 4.698152, 4.607186], [6.13598, 6.049857, 14.58823], [8.368375, 4.353817, 14.249061], [6.131736, 1.234067, 13.551099], [8.276561, 6.895517, 13.349196], [6.199479, 3.843403, 12.855556], [8.296655, 2.351371, 12.516195], [6.176883, 6.36956, 11.900844], [8.307985, 4.86478, 11.63953], [6.156292, 1.812117, 11.019536], [8.297628, 0.265358, 10.752536], [6.173653, 4.347924, 10.147504], [8.29556, 2.820342, 9.851378], [6.17149, 6.902881, 9.245518], [8.312892, 5.355849, 8.977765], [6.1614, 2.301801, 8.357152], [8.292041, 0.799496, 8.097227], [6.174534, 4.817125, 7.483701], [8.267933, 3.32443, 7.142456], [6.193081, 0.275137, 6.647622], [8.335804, 5.935072, 6.447123], [6.099174, 2.816911, 5.746712], [8.333023, 1.121559, 5.411435]]}, "relaxed_by_dft_angstrom": {"symbols": ["Ru", "Ru", "Rh", "Ru", "Ru", "Ru", "Ru", "Ru", "Ru", "Ru", "Ru", "Ru", "Ru", "Ru", "Ru", "Ru", "Ru", "Ru", "Ru", "Ru", "Ru", "Ru", "Ru", "Ru", "Ru", "Ru", "Ru", "Ru", "Ru", "Ru", "Ru", "Ru", "Ru", "Ru", "Ru", "Ru", "Ru", "Ru", "Ru", "Ru", "Ru", "Ru", "Ru", "Ru", "Ru", "Ru", "Ru", "Ru", "Ru", "Ru", "Ru", "Ru", "Ru", "Ru", "Ru", "Ru", "Ru", "Ru", "Ru", "Ru", "Ru", "Ru", "Ru", "Ru", "Ru", "Ru", "Ru", "Ru", "Ru", "Ru", "Ru", "Ru", "Ru", "Ru", "Ru", "Ru", "Ru", "Ru", "Ru", "Ru", "Ru", "Ru", "Ru", "Ru", "Ru", "Ru", "Ru", "Ru"], "cell": [[8.5232, 0.0, 0.0], [0.0, 7.153318, 0.0], [1.70464, 0.0, 19.963102]], "positions": [[2.779749, 2.483332, 15.387412], [4.81509, 0.777758, 15.72758], [2.793096, 4.822558, 16.444674], [4.910884, 3.3211, 16.624026], [2.725474, 0.272844, 17.133349], [4.905419, 5.937187, 17.471842], [2.748112, 2.785051, 18.080396], [4.882885, 1.295092, 18.339604], [2.771125, 5.399662, 18.975442], [4.889617, 3.844995, 19.226721], [2.753326, 0.780096, 19.829378], [3.190406, 6.401258, 0.169232], [1.051751, 3.329209, 0.771081], [3.171604, 1.782732, 1.040275], [1.061626, 5.877103, 1.655385], [3.193753, 4.376489, 1.918357], [1.050144, 1.240095, 2.533128], [3.216893, 6.901057, 2.87674], [1.032541, 3.854363, 3.367734], [3.148133, 2.35894, 3.570166], [1.127678, 6.395438, 4.270566], [3.15606, 4.698173, 4.604818], [1.877868, 6.059614, 14.566678], [4.117834, 4.341663, 14.248154], [1.87997, 1.230394, 13.55481], [4.018733, 6.887654, 13.350493], [1.942719, 3.846924, 12.857011], [4.038738, 2.352747, 12.506331], [1.918753, 6.369256, 11.898232], [4.050676, 4.86357, 11.639277], [1.89569, 1.811527, 11.020759], [4.039107, 0.263905, 10.7498], [1.914917, 4.34905, 10.148256], [4.034507, 2.818326, 9.848782], [1.911632, 6.902943, 9.243991], [4.054119, 5.353854, 8.97773], [1.90134, 2.299682, 8.356636], [4.031669, 0.797439, 8.096437], [1.913317, 4.814782, 7.483734], [4.007346, 3.323134, 7.140573], [1.931008, 0.273969, 6.647202], [4.077622, 5.93307, 6.44758], [1.837027, 2.816703, 5.747077], [4.068178, 1.120088, 5.411665], [7.047338, 2.474878, 15.391992], [9.078567, 0.75882, 15.734532], [7.062708, 4.818545, 16.42834], [9.164103, 3.311803, 16.624199], [6.985484, 0.272923, 17.125615], [9.145742, 5.936142, 17.485434], [7.009731, 2.796595, 18.073947], [9.13734, 1.293391, 18.340709], [7.032398, 5.393461, 18.964946], [9.153085, 3.842539, 19.228321], [7.0143, 0.776387, 19.833229], [7.450178, 6.40116, 0.171071], [5.312687, 3.329976, 0.768408], [7.431328, 1.782686, 1.04089], [5.32335, 5.879509, 1.660193], [7.453788, 4.376397, 1.918849], [5.311896, 1.240671, 2.53665], [7.480156, 6.901078, 2.87844], [5.294135, 3.852141, 3.368682], [7.411028, 2.358692, 3.570511], [5.387327, 6.39361, 4.269586], [7.417972, 4.697964, 4.604902], [6.144102, 6.048153, 14.581101], [8.37153, 4.354535, 14.248475], [6.131204, 1.233489, 13.548705], [8.28205, 6.897466, 13.346231], [6.203862, 3.845433, 12.857378], [8.301171, 2.352696, 12.515125], [6.17972, 6.369564, 11.898156], [8.31051, 4.866608, 11.639447], [6.158237, 1.811684, 11.018333], [8.301125, 0.265785, 10.75029], [6.176967, 4.346989, 10.146986], [8.297216, 2.818821, 9.849494], [6.172928, 6.902292, 9.24539], [8.315755, 5.355502, 8.977866], [6.163176, 2.300075, 8.356916], [8.292962, 0.79784, 8.096671], [6.175285, 4.814929, 7.483931], [8.269004, 3.323137, 7.142123], [6.192158, 0.27404, 6.647256], [8.338417, 5.93324, 6.447371], [6.099099, 2.816276, 5.746972], [8.329647, 1.120603, 5.412856]]}}, {"cell": "Σ7(21-30) tilt boundary with one Rh", "site": "in place of one Ru, 0.0 Å from site 3, 11 neighbours at 2.42–3.17 Å and the next at 3.64", "energy_from_the_grain_eV": -0.081, "k_mesh": [4, 5, 2], "energy_eV": -518891.9814360235, "stress_GPa": [[-1.97, 0.0159, -0.0812], [0.0159, -1.4039, -0.06], [-0.0812, -0.06, 0.0986]], "total_site_moment_bohr_magnetons": 0.0, "start_made_by": "relaxation in the learned potential PET-OMat", "start_angstrom": {"symbols": ["Ru", "Ru", "Ru", "Ru", "Ru", "Ru", "Ru", "Ru", "Ru", "Ru", "Ru", "Ru", "Ru", "Ru", "Ru", "Ru", "Ru", "Ru", "Ru", "Ru", "Ru", "Ru", "Ru", "Ru", "Ru", "Ru", "Ru", "Ru", "Ru", "Ru", "Ru", "Ru", "Ru", "Ru", "Ru", "Ru", "Ru", "Ru", "Ru", "Ru", "Ru", "Ru", "Ru", "Ru", "Ru", "Ru", "Ru", "Ru", "Ru", "Ru", "Ru", "Ru", "Ru", "Ru", "Ru", "Ru", "Ru", "Ru", "Ru", "Ru", "Ru", "Ru", "Ru", "Ru", "Ru", "Rh", "Ru", "Ru", "Ru", "Ru", "Ru", "Ru", "Ru", "Ru", "Ru", "Ru", "Ru", "Ru", "Ru", "Ru", "Ru", "Ru", "Ru", "Ru", "Ru", "Ru", "Ru", "Ru"], "cell": [[8.5232, 0.0, 0.0], [0.0, 7.153318, 0.0], [1.70464, 0.0, 19.963102]], "positions": [[2.794354, 2.472285, 15.39062], [4.820227, 0.778423, 15.728442], [2.797934, 4.810722, 16.427805], [4.916406, 3.318678, 16.629669], [2.728257, 0.268302, 17.122154], [4.897042, 5.929378, 17.464307], [2.752285, 2.793762, 18.076954], [4.883523, 1.291188, 18.338246], [2.774003, 5.38948, 18.95905], [4.894494, 3.842473, 19.22614], [2.756913, 0.770297, 19.830733], [3.191218, 6.396068, 0.167347], [1.055944, 3.324074, 0.76828], [3.174379, 1.778005, 1.036806], [1.064059, 5.878105, 1.658764], [3.19472, 4.373877, 1.919515], [1.055737, 1.238979, 2.532692], [3.219246, 6.901725, 2.880551], [1.046915, 3.845435, 3.363234], [3.152214, 2.355996, 3.571266], [1.128844, 6.390532, 4.27314], [3.157202, 4.695859, 4.610934], [1.873683, 6.050528, 14.589868], [4.108583, 4.354911, 14.25224], [1.869489, 1.235915, 13.551453], [4.013269, 6.895431, 13.351764], [1.93887, 3.844897, 12.858861], [4.032955, 2.353813, 12.516588], [1.914361, 6.371528, 11.903079], [4.045964, 4.867311, 11.642373], [1.893179, 1.814749, 11.021092], [4.034859, 0.267233, 10.754806], [1.91138, 4.349816, 10.149637], [4.032285, 2.82218, 9.85289], [1.91008, 6.904545, 9.248103], [4.048982, 5.356972, 8.980727], [1.899355, 2.302458, 8.359541], [4.028762, 0.800982, 8.100449], [1.911895, 4.817614, 7.484693], [4.00636, 3.326019, 7.144089], [1.93003, 0.275329, 6.649587], [4.075629, 5.934879, 6.451629], [1.838706, 2.815, 5.748956], [4.067552, 1.120957, 5.4156], [7.055198, 2.472684, 15.390469], [9.081348, 0.778215, 15.728562], [7.060263, 4.81091, 16.427871], [9.177928, 3.318432, 16.627683], [6.990074, 0.26821, 17.12222], [9.158915, 5.928944, 17.464618], [7.015523, 2.793859, 18.077253], [9.145294, 1.291193, 18.340234], [7.034358, 5.389748, 18.958657], [9.156512, 3.843489, 19.229135], [7.016333, 0.77033, 19.83045], [7.45334, 6.397384, 0.164854], [5.312891, 3.324406, 0.767077], [7.435982, 1.776457, 1.03859], [5.325172, 5.877435, 1.657673], [7.456097, 4.366526, 1.906476], [5.31102, 1.239267, 2.528757], [7.478423, 6.915705, 2.870399], [5.288508, 3.848252, 3.364692], [7.407605, 2.356679, 3.567438], [5.379289, 6.400129, 4.271757], [7.419366, 4.716423, 4.587793], [6.135484, 6.050315, 14.589718], [8.370055, 4.355048, 14.252028], [6.131125, 1.235569, 13.551151], [8.274706, 6.895377, 13.351068], [6.200662, 3.844722, 12.859183], [8.294258, 2.353818, 12.517184], [6.176124, 6.371451, 11.90246], [8.307121, 4.867498, 11.641968], [6.156144, 1.81535, 11.019999], [8.296018, 0.267629, 10.753481], [6.17315, 4.35036, 10.148023], [8.294587, 2.823081, 9.850633], [6.170671, 6.903955, 9.246181], [8.313568, 5.358695, 8.978578], [6.160023, 2.302683, 8.360362], [8.291056, 0.797549, 8.095258], [6.175068, 4.816913, 7.489726], [8.266241, 3.326249, 7.147018], [6.190185, 0.280833, 6.647993], [8.339182, 5.943921, 6.455279], [6.097886, 2.806297, 5.738263], [8.334005, 1.124634, 5.412741]]}, "relaxed_by_dft_angstrom": {"symbols": ["Ru", "Ru", "Ru", "Ru", "Ru", "Ru", "Ru", "Ru", "Ru", "Ru", "Ru", "Ru", "Ru", "Ru", "Ru", "Ru", "Ru", "Ru", "Ru", "Ru", "Ru", "Ru", "Ru", "Ru", "Ru", "Ru", "Ru", "Ru", "Ru", "Ru", "Ru", "Ru", "Ru", "Ru", "Ru", "Ru", "Ru", "Ru", "Ru", "Ru", "Ru", "Ru", "Ru", "Ru", "Ru", "Ru", "Ru", "Ru", "Ru", "Ru", "Ru", "Ru", "Ru", "Ru", "Ru", "Ru", "Ru", "Ru", "Ru", "Ru", "Ru", "Ru", "Ru", "Ru", "Ru", "Rh", "Ru", "Ru", "Ru", "Ru", "Ru", "Ru", "Ru", "Ru", "Ru", "Ru", "Ru", "Ru", "Ru", "Ru", "Ru", "Ru", "Ru", "Ru", "Ru", "Ru", "Ru", "Ru"], "cell": [[8.5232, 0.0, 0.0], [0.0, 7.153318, 0.0], [1.70464, 0.0, 19.963102]], "positions": [[2.790308, 2.472494, 15.393321], [4.820301, 0.776536, 15.728925], [2.797732, 4.811731, 16.428811], [4.91392, 3.317476, 16.629144], [2.729032, 0.268945, 17.123547], [4.89656, 5.930126, 17.464277], [2.752538, 2.793609, 18.078803], [4.88461, 1.291404, 18.338174], [2.776949, 5.3899, 18.958856], [4.895468, 3.841353, 19.226802], [2.757789, 0.77024, 19.831245], [3.194055, 6.39431, 0.167039], [1.058059, 3.324448, 0.765977], [3.17545, 1.777965, 1.035069], [1.067202, 5.876968, 1.658201], [3.195586, 4.372846, 1.915567], [1.058558, 1.23521, 2.533146], [3.221807, 6.899123, 2.879511], [1.049761, 3.845467, 3.361439], [3.153623, 2.353065, 3.570524], [1.132321, 6.38839, 4.274758], [3.163219, 4.695389, 4.605813], [1.878095, 6.050215, 14.586698], [4.109087, 4.354137, 14.251626], [1.869042, 1.237136, 13.551409], [4.01547, 6.895415, 13.351857], [1.938666, 3.847969, 12.858519], [4.032683, 2.355872, 12.514425], [1.914172, 6.372956, 11.902037], [4.04525, 4.870106, 11.642382], [1.890853, 1.816106, 11.021335], [4.034267, 0.268362, 10.754524], [1.909796, 4.35124, 10.149962], [4.030832, 2.822044, 9.852158], [1.907262, 6.904527, 9.250356], [4.047326, 5.357757, 8.98141], [1.895325, 2.305194, 8.358613], [4.025741, 0.802376, 8.102389], [1.908776, 4.815567, 7.484268], [4.003766, 3.326346, 7.144927], [1.926061, 0.274708, 6.652609], [4.072185, 5.9343, 6.454449], [1.840071, 2.813257, 5.748978], [4.060808, 1.119305, 5.420635], [7.052031, 2.472304, 15.392858], [9.081728, 0.77596, 15.729378], [7.060565, 4.811597, 16.428712], [9.175689, 3.317203, 16.627227], [6.990453, 0.268859, 17.123087], [9.158267, 5.929626, 17.465525], [7.015547, 2.793495, 18.079018], [9.146383, 1.291323, 18.341105], [7.036564, 5.389452, 18.958672], [9.156396, 3.843962, 19.229536], [7.018141, 0.769818, 19.829336], [7.455412, 6.395611, 0.164496], [5.315477, 3.323471, 0.767633], [7.436957, 1.776005, 1.039351], [5.32924, 5.87385, 1.659264], [7.459765, 4.365281, 1.905576], [5.314833, 1.236113, 2.525295], [7.479728, 6.909651, 2.873794], [5.291927, 3.847143, 3.367994], [7.410067, 2.35763, 3.568276], [5.38003, 6.401754, 4.270535], [7.435512, 4.708859, 4.585547], [6.139678, 6.050439, 14.587053], [8.370333, 4.354884, 14.251483], [6.129834, 1.237423, 13.550872], [8.277121, 6.896457, 13.350916], [6.200839, 3.847227, 12.858671], [8.2944, 2.355914, 12.515308], [6.176195, 6.373494, 11.901955], [8.305517, 4.870337, 11.64161], [6.154205, 1.817505, 11.02065], [8.295398, 0.268582, 10.752816], [6.172175, 4.352399, 10.147137], [8.293474, 2.825251, 9.849912], [6.167673, 6.903948, 9.247378], [8.312559, 5.359333, 8.979109], [6.159206, 2.302441, 8.359749], [8.288569, 0.801229, 8.0961], [6.170582, 4.817896, 7.494332], [8.261148, 3.325478, 7.134262], [6.185473, 0.281722, 6.650927], [8.335484, 5.948289, 6.458705], [6.089567, 2.812673, 5.738772], [8.328378, 1.119555, 5.41118]]}}, {"cell": "clean (11-22) twin boundary", "k_mesh": [5, 5, 2], "energy_eV": -471251.61963105586, "stress_GPa": [[1.8758, 0.0, -0.0], [0.0, 1.0378, 0.0626], [-0.0, 0.0626, -0.0302]], "total_site_moment_bohr_magnetons": 0.0, "start_made_by": "relaxation in the learned potential PET-OMat", "start_angstrom": {"symbols": ["Ru", "Ru", "Ru", "Ru", "Ru", "Ru", "Ru", "Ru", "Ru", "Ru", "Ru", "Ru", "Ru", "Ru", "Ru", "Ru", "Ru", "Ru", "Ru", "Ru", "Ru", "Ru", "Ru", "Ru", "Ru", "Ru", "Ru", "Ru", "Ru", "Ru", "Ru", "Ru", "Ru", "Ru", "Ru", "Ru", "Ru", "Ru", "Ru", "Ru", "Ru", "Ru", "Ru", "Ru", "Ru", "Ru", "Ru", "Ru", "Ru", "Ru", "Ru", "Ru", "Ru", "Ru", "Ru", "Ru", "Ru", "Ru", "Ru", "Ru", "Ru", "Ru", "Ru", "Ru", "Ru", "Ru", "Ru", "Ru", "Ru", "Ru", "Ru", "Ru", "Ru", "Ru", "Ru", "Ru", "Ru", "Ru", "Ru", "Ru"], "cell": [[4.682946, 5.046903, -0.0], [-4.682946, 5.046903, -0.0], [0.0, -1.429956, 23.09771]], "positions": [[1.936356, 5.600171, 18.012226], [-1.932537, 3.076719, 18.012226], [-0.398132, -0.16113, 19.093845], [0.40195, 2.362321, 19.093845], [1.94678, 4.169196, 20.263036], [-1.942961, 1.645745, 20.263036], [-0.384989, 3.447389, 21.38852], [0.388808, 0.923937, 21.38852], [-2.73082, 2.715819, 22.542495], [2.734638, 5.239271, 22.542495], [-0.389347, 8.474634, 0.574299], [0.393165, 5.951182, 0.574299], [1.956483, 2.696162, 1.728274], [-1.952665, 5.219613, 1.728274], [-0.394693, 7.021257, 2.853759], [-4.284434, 4.497806, 2.853759], [-2.739604, 6.30468, 4.02295], [2.743423, 3.781229, 4.02295], [-0.405117, 5.590282, 5.104569], [0.408935, 8.113734, 5.104569], [-0.401537, 6.307587, 16.762403], [0.405355, 3.784136, 16.762403], [1.936608, 5.595296, 15.511534], [2.750156, 3.071845, 15.511534], [-0.398147, 4.881123, 14.43096], [0.401965, 2.357672, 14.43096], [1.9464, 4.161735, 13.259635], [-1.942581, 1.638284, 13.259635], [-0.386938, 3.440941, 12.138965], [0.390757, 5.964393, 12.138965], [1.954535, 2.702609, 10.977829], [2.73223, 5.22606, 10.977829], [-0.395073, 1.981815, 9.85716], [0.398891, 4.505266, 9.85716], [1.943326, 6.30933, 8.685835], [2.743438, 3.785878, 8.685835], [-0.404865, 5.595157, 7.605261], [0.408683, 3.071705, 7.605261], [1.939936, 4.882866, 6.354392], [-1.936118, 7.406317, 6.354392], [-2.74659, 5.600171, 18.012226], [2.750408, 3.076719, 18.012226], [-0.398132, 4.885773, 19.093845], [0.40195, 7.409224, 19.093845], [-2.736166, 4.169196, 20.263036], [-1.942961, 6.692647, 20.263036], [4.297956, 3.447389, 21.38852], [0.388808, 5.97084, 21.38852], [1.952126, 2.715819, 22.542495], [-1.948308, 5.239271, 22.542495], [-0.389347, 3.427731, 0.574299], [0.393165, 0.904279, 0.574299], [1.956483, 7.743064, 1.728274], [2.730281, 5.219613, 1.728274], [-0.394693, 1.974354, 2.853759], [0.398511, 4.497806, 2.853759], [1.943341, 6.30468, 4.02295], [-1.939523, 3.781229, 4.02295], [-0.405117, 0.54338, 5.104569], [0.408935, 3.066831, 5.104569], [-0.401537, 1.260684, 16.762403], [-4.277591, 3.784136, 16.762403], [-2.746338, 5.595296, 15.511534], [-1.93279, 3.071845, 15.511534], [-0.398147, -0.16578, 14.43096], [0.401965, 7.404574, 14.43096], [-2.736546, 4.161735, 13.259635], [-1.942581, 6.685187, 13.259635], [-0.386938, 8.487844, 12.138965], [0.390757, 0.91749, 12.138965], [-2.728411, 2.702609, 10.977829], [-1.950716, 5.22606, 10.977829], [-0.395073, 7.028718, 9.85716], [-4.284054, 4.505266, 9.85716], [-2.73962, 6.30933, 8.685835], [-1.939508, 3.785878, 8.685835], [-0.404865, 0.548254, 7.605261], [0.408683, 8.118608, 7.605261], [-2.743009, 4.882866, 6.354392], [-1.936118, 2.359414, 6.354392]]}, "relaxed_by_dft_angstrom": {"symbols": ["Ru", "Ru", "Ru", "Ru", "Ru", "Ru", "Ru", "Ru", "Ru", "Ru", "Ru", "Ru", "Ru", "Ru", "Ru", "Ru", "Ru", "Ru", "Ru", "Ru", "Ru", "Ru", "Ru", "Ru", "Ru", "Ru", "Ru", "Ru", "Ru", "Ru", "Ru", "Ru", "Ru", "Ru", "Ru", "Ru", "Ru", "Ru", "Ru", "Ru", "Ru", "Ru", "Ru", "Ru", "Ru", "Ru", "Ru", "Ru", "Ru", "Ru", "Ru", "Ru", "Ru", "Ru", "Ru", "Ru", "Ru", "Ru", "Ru", "Ru", "Ru", "Ru", "Ru", "Ru", "Ru", "Ru", "Ru", "Ru", "Ru", "Ru", "Ru", "Ru", "Ru", "Ru", "Ru", "Ru", "Ru", "Ru", "Ru", "Ru"], "cell": [[4.682946, 5.046903, 0.0], [-4.682946, 5.046903, 0.0], [0.0, -1.429956, 23.09771]], "positions": [[1.939258, 5.599033, 18.01309], [-1.93544, 3.075581, 18.01309], [-0.406529, -0.155664, 19.085657], [0.410347, 2.367787, 19.085657], [1.948109, 4.169616, 20.267463], [-1.94429, 1.646165, 20.267463], [-0.388038, 3.449269, 21.385978], [0.391856, 0.925818, 21.385978], [-2.73107, 2.711311, 22.546359], [2.734889, 5.234763, 22.546359], [-0.389597, 8.479142, 0.570435], [0.393416, 5.95569, 0.570435], [1.953435, 2.694281, 1.730817], [-1.949617, 5.217732, 1.730817], [-0.393364, 7.020837, 2.849332], [-4.285763, 4.497385, 2.849332], [-2.748002, 6.299214, 4.031138], [2.75182, 3.775763, 4.031138], [-0.402215, 5.59142, 5.103704], [0.406033, 8.114872, 5.103704], [-0.407131, 6.328487, 16.761617], [0.41095, 3.805036, 16.761617], [1.941139, 5.592477, 15.512982], [2.745625, 3.069026, 15.512982], [-0.407214, 4.881771, 14.439165], [0.411032, 2.35832, 14.439165], [1.949992, 4.158378, 13.253565], [-1.946174, 1.634926, 13.253565], [-0.389799, 3.446224, 12.144681], [0.393618, 5.969675, 12.144681], [1.951674, 2.697327, 10.972114], [2.735091, 5.220778, 10.972114], [-0.391481, 1.985172, 9.86323], [0.395299, 4.508624, 9.86323], [1.934259, 6.308682, 8.67763], [2.752505, 3.78523, 8.67763], [-0.400334, 5.597976, 7.603812], [0.404152, 3.074524, 7.603812], [1.934342, 4.861966, 6.355178], [-1.930523, 7.385417, 6.355178], [-2.743688, 5.599033, 18.01309], [2.747506, 3.075581, 18.01309], [-0.406529, 4.891239, 19.085657], [0.410347, 7.41469, 19.085657], [-2.734837, 4.169616, 20.267463], [-1.94429, 6.693068, 20.267463], [4.294908, 3.449269, 21.385978], [0.391856, 5.972721, 21.385978], [1.951876, 2.711311, 22.546359], [-1.948057, 5.234763, 22.546359], [-0.389597, 3.432239, 0.570435], [0.393416, 0.908787, 0.570435], [1.953435, 7.741184, 1.730817], [2.733329, 5.217732, 1.730817], [-0.393364, 1.973934, 2.849332], [0.397183, 4.497385, 2.849332], [1.934944, 6.299214, 4.031138], [-1.931126, 3.775763, 4.031138], [-0.402215, 0.544517, 5.103704], [0.406033, 3.067969, 5.103704], [-0.407131, 1.281584, 16.761617], [-4.271996, 3.805036, 16.761617], [-2.741807, 5.592477, 15.512982], [-1.937321, 3.069026, 15.512982], [-0.407214, -0.165132, 14.439165], [0.411032, 7.405223, 14.439165], [-2.732954, 4.158378, 13.253565], [-1.946174, 6.681829, 13.253565], [-0.389799, 8.493127, 12.144681], [0.393618, 0.922772, 12.144681], [-2.731272, 2.697327, 10.972114], [-1.947855, 5.220778, 10.972114], [-0.391481, 7.032075, 9.86323], [-4.287647, 4.508624, 9.86323], [-2.748687, 6.308682, 8.67763], [-1.930441, 3.78523, 8.67763], [-0.400334, 0.551073, 7.603812], [0.404152, 8.121427, 7.603812], [-2.748604, 4.861966, 6.355178], [-1.930523, 2.338514, 6.355178]]}}, {"cell": "(11-22) twin boundary with one Rh", "site": "in place of one Ru, 0.0 Å from site 3, with like sites only 2.65 Å apart, 12 neighbours at 2.65–2.76 Å and the next at 3.79", "energy_from_the_grain_eV": -0.1, "k_mesh": [5, 5, 2], "energy_eV": -471776.2686548591, "stress_GPa": [[1.8176, -0.0126, 0.0017], [-0.0126, 1.036, 0.0691], [0.0017, 0.0691, -0.1284]], "total_site_moment_bohr_magnetons": 0.0, "start_made_by": "relaxation in the learned potential PET-OMat", "start_angstrom": {"symbols": ["Ru", "Ru", "Ru", "Ru", "Ru", "Ru", "Ru", "Ru", "Ru", "Ru", "Ru", "Ru", "Ru", "Ru", "Ru", "Ru", "Ru", "Ru", "Ru", "Ru", "Ru", "Ru", "Ru", "Ru", "Ru", "Ru", "Ru", "Ru", "Ru", "Ru", "Ru", "Ru", "Ru", "Ru", "Ru", "Ru", "Ru", "Ru", "Ru", "Ru", "Ru", "Ru", "Ru", "Ru", "Ru", "Ru", "Ru", "Ru", "Ru", "Ru", "Ru", "Ru", "Ru", "Ru", "Ru", "Ru", "Ru", "Ru", "Ru", "Ru", "Ru", "Rh", "Ru", "Ru", "Ru", "Ru", "Ru", "Ru", "Ru", "Ru", "Ru", "Ru", "Ru", "Ru", "Ru", "Ru", "Ru", "Ru", "Ru", "Ru"], "cell": [[4.682946, 5.046903, 0.0], [-4.682946, 5.046903, 0.0], [0.0, -1.429956, 23.09771]], "positions": [[1.944065, 5.601353, 18.018642], [-1.921756, 3.077749, 18.021687], [-0.403688, -0.146322, 19.098078], [0.414345, 2.373003, 19.086039], [1.950565, 4.171295, 20.273317], [-1.940844, 1.646324, 20.27402], [-0.383894, 3.452532, 21.391112], [0.395256, 0.928086, 21.390544], [-2.727073, 2.714633, 22.552033], [2.736874, 5.236903, 22.551855], [-0.385801, 8.481139, 0.57506], [0.397281, 5.956998, 0.576989], [1.95692, 2.696449, 1.735864], [-1.946574, 5.220069, 1.736189], [-0.390338, 7.023008, 2.854576], [-4.282591, 4.499298, 2.854088], [-2.744858, 6.301398, 4.036083], [2.75493, 3.77803, 4.036273], [-0.398071, 5.593396, 5.108278], [0.408728, 8.116769, 5.108963], [-0.401628, 6.321112, 16.766229], [0.413517, 3.807163, 16.766063], [1.946813, 5.594711, 15.51754], [2.74257, 3.064181, 15.516844], [-0.400558, 4.884344, 14.441562], [0.414455, 2.362834, 14.448566], [1.952351, 4.159787, 13.257434], [-1.942515, 1.634339, 13.256785], [-0.385337, 3.449376, 12.14936], [0.397476, 5.97451, 12.152735], [1.954857, 2.698573, 10.976696], [2.737352, 5.222586, 10.97689], [-0.388043, 1.987219, 9.867669], [0.399097, 4.508959, 9.866853], [1.937443, 6.310026, 8.68218], [2.756203, 3.786626, 8.682219], [-0.396684, 5.600174, 7.60888], [0.407618, 3.076442, 7.608537], [1.938088, 4.863717, 6.359555], [-1.927321, 7.386174, 6.359934], [-2.739438, 5.605144, 18.019299], [2.744831, 3.070898, 18.018688], [-0.399964, 4.894572, 19.093033], [0.413075, 7.412547, 19.09695], [-2.73139, 4.169592, 20.271913], [-1.9394, 6.693073, 20.272609], [4.297413, 3.45306, 21.392199], [0.395785, 5.977995, 21.388113], [1.95492, 2.712467, 22.551409], [-1.944677, 5.237356, 22.550541], [-0.386519, 3.434425, 0.575585], [0.39686, 0.911195, 0.575371], [1.956509, 7.743226, 1.736246], [2.736583, 5.219756, 1.735831], [-0.390106, 1.975869, 2.854553], [0.400282, 4.499332, 2.853751], [1.93823, 6.301386, 4.036059], [-1.928031, 3.778076, 4.036319], [-0.398078, 0.546493, 5.108481], [0.408863, 3.069913, 5.108958], [-0.400494, 1.290336, 16.766435], [-4.269283, 3.791748, 16.766441], [-2.737427, 5.598838, 15.516695], [-1.924087, 3.071225, 15.51452], [-0.40426, -0.156603, 14.436426], [0.413816, 7.402102, 14.437284], [-2.729458, 4.158267, 13.258983], [-1.941171, 6.681071, 13.258171], [-0.386961, 8.49702, 12.148047], [0.397249, 0.924595, 12.150332], [-2.727258, 2.700721, 10.976089], [-1.944205, 5.222903, 10.978055], [-0.387325, 7.033944, 9.868134], [-4.284312, 4.510059, 9.868301], [-2.745086, 6.310122, 8.682719], [-1.926767, 3.786919, 8.681894], [-0.396572, 0.553064, 7.609058], [0.407757, 8.123321, 7.608329], [-2.744973, 4.863716, 6.359655], [-1.927257, 2.339439, 6.359871]]}, "relaxed_by_dft_angstrom": {"symbols": ["Ru", "Ru", "Ru", "Ru", "Ru", "Ru", "Ru", "Ru", "Ru", "Ru", "Ru", "Ru", "Ru", "Ru", "Ru", "Ru", "Ru", "Ru", "Ru", "Ru", "Ru", "Ru", "Ru", "Ru", "Ru", "Ru", "Ru", "Ru", "Ru", "Ru", "Ru", "Ru", "Ru", "Ru", "Ru", "Ru", "Ru", "Ru", "Ru", "Ru", "Ru", "Ru", "Ru", "Ru", "Ru", "Ru", "Ru", "Ru", "Ru", "Ru", "Ru", "Ru", "Ru", "Ru", "Ru", "Ru", "Ru", "Ru", "Ru", "Ru", "Ru", "Rh", "Ru", "Ru", "Ru", "Ru", "Ru", "Ru", "Ru", "Ru", "Ru", "Ru", "Ru", "Ru", "Ru", "Ru", "Ru", "Ru", "Ru", "Ru"], "cell": [[4.682946, 5.046903, 0.0], [-4.682946, 5.046903, 0.0], [0.0, -1.429956, 23.09771]], "positions": [[1.943365, 5.600541, 18.018436], [-1.920399, 3.075484, 18.02138], [-0.404866, -0.143803, 19.099206], [0.412933, 2.372953, 19.085266], [1.951368, 4.169296, 20.274109], [-1.943299, 1.646585, 20.276366], [-0.383673, 3.452779, 21.390641], [0.395597, 0.927715, 21.392509], [-2.726925, 2.714393, 22.552919], [2.738089, 5.237235, 22.552171], [-0.385534, 8.481907, 0.576103], [0.396704, 5.957492, 0.579317], [1.956692, 2.696856, 1.736193], [-1.946312, 5.21957, 1.736838], [-0.389549, 7.023094, 2.854434], [-4.283054, 4.499602, 2.85504], [-2.744822, 6.300698, 4.036004], [2.755176, 3.777244, 4.036031], [-0.398547, 5.592948, 5.10917], [0.409409, 8.116084, 5.108922], [-0.40311, 6.320828, 16.766166], [0.411846, 3.804763, 16.76641], [1.945666, 5.594379, 15.517226], [2.74516, 3.065386, 15.516929], [-0.4023, 4.884793, 14.441019], [0.414248, 2.363509, 14.449713], [1.952611, 4.158056, 13.256524], [-1.944563, 1.635039, 13.254485], [-0.38503, 3.449224, 12.149484], [0.396986, 5.975011, 12.15306], [1.954357, 2.697894, 10.976042], [2.737698, 5.223274, 10.976139], [-0.388233, 1.98676, 9.867324], [0.398671, 4.510262, 9.864472], [1.937129, 6.309285, 8.682422], [2.756356, 3.786369, 8.68317], [-0.397386, 5.598993, 7.607888], [0.407264, 3.075666, 7.608383], [1.939272, 4.864118, 6.359805], [-1.928333, 7.387466, 6.359968], [-2.739246, 5.605791, 18.020604], [2.747156, 3.071603, 18.018707], [-0.401079, 4.894696, 19.093354], [0.412201, 7.413474, 19.098457], [-2.730467, 4.170495, 20.271931], [-1.93749, 6.693631, 20.275634], [4.29798, 3.453341, 21.391721], [0.395404, 5.978268, 21.386598], [1.954147, 2.712207, 22.552687], [-1.944826, 5.238064, 22.551404], [-0.386514, 3.434055, 0.576243], [0.396846, 0.909976, 0.574149], [1.956896, 7.742366, 1.736414], [2.737258, 5.219878, 1.736071], [-0.388591, 1.976813, 2.854685], [0.399754, 4.50054, 2.853942], [1.938718, 6.301255, 4.035941], [-1.927538, 3.777796, 4.035886], [-0.399315, 0.546281, 5.108751], [0.409792, 3.069903, 5.108986], [-0.399017, 1.286002, 16.766607], [-4.27039, 3.790284, 16.766793], [-2.736836, 5.599035, 15.515229], [-1.922556, 3.069002, 15.514126], [-0.405583, -0.153562, 14.435232], [0.413453, 7.404219, 14.435625], [-2.728848, 4.159403, 13.258671], [-1.939079, 6.682882, 13.255235], [-0.386656, 8.49647, 12.148198], [0.397215, 0.924044, 12.14706], [-2.726812, 2.700601, 10.975579], [-1.94457, 5.224314, 10.97707], [-0.387242, 7.035324, 9.86754], [-4.284591, 4.510153, 9.869531], [-2.745471, 6.310279, 8.682748], [-1.926748, 3.786233, 8.682143], [-0.396601, 0.551885, 7.607877], [0.407659, 8.122642, 7.60796], [-2.744099, 4.864066, 6.360125], [-1.928073, 2.340689, 6.360372]]}}, {"cell": "(11-22) twin boundary with one Rh", "site": "in place of one Ru, 0.0 Å from site 1, with like sites only 2.50 Å apart, 11 neighbours at 2.53–2.76 Å and the next at 3.65", "energy_from_the_grain_eV": -0.056, "k_mesh": [5, 5, 2], "energy_eV": -471776.22435520135, "stress_GPa": [[1.862, -0.0378, -0.0063], [-0.0378, 1.0329, 0.1186], [-0.0063, 0.1186, -0.1667]], "total_site_moment_bohr_magnetons": 0.0, "start_made_by": "relaxation in the learned potential PET-OMat", "start_angstrom": {"symbols": ["Ru", "Ru", "Ru", "Ru", "Ru", "Ru", "Ru", "Ru", "Ru", "Ru", "Ru", "Ru", "Ru", "Ru", "Ru", "Ru", "Ru", "Ru", "Ru", "Ru", "Ru", "Ru", "Ru", "Ru", "Ru", "Ru", "Ru", "Ru", "Ru", "Ru", "Ru", "Ru", "Ru", "Ru", "Ru", "Ru", "Ru", "Ru", "Ru", "Ru", "Ru", "Ru", "Ru", "Ru", "Ru", "Ru", "Ru", "Ru", "Ru", "Ru", "Ru", "Ru", "Ru", "Ru", "Ru", "Ru", "Ru", "Ru", "Ru", "Ru", "Ru", "Ru", "Ru", "Ru", "Ru", "Ru", "Ru", "Ru", "Ru", "Ru", "Ru", "Ru", "Ru", "Ru", "Ru", "Ru", "Rh", "Ru", "Ru", "Ru"], "cell": [[4.682946, 5.046903, 0.0], [-4.682946, 5.046903, 0.0], [0.0, -1.429956, 23.09771]], "positions": [[1.94255, 5.600927, 18.018611], [-1.931052, 3.077695, 18.017918], [-0.402996, -0.15309, 19.091181], [0.413986, 2.369679, 19.090156], [1.951497, 4.171748, 20.272262], [-1.940997, 1.64852, 20.27207], [-0.384897, 3.451708, 21.390673], [0.39494, 0.928134, 21.390485], [-2.72812, 2.713655, 22.551035], [2.737932, 5.237273, 22.550707], [-0.386802, 8.4814, 0.574883], [0.396485, 5.958261, 0.574948], [1.956207, 2.696739, 1.734813], [-1.946907, 5.219791, 1.734747], [-0.390405, 7.022591, 2.854487], [-4.283149, 4.499218, 2.853107], [-2.744909, 6.302256, 4.034053], [2.753641, 3.777662, 4.03404], [-0.398805, 5.592123, 5.107609], [0.40848, 8.11592, 5.110621], [-0.403083, 6.33003, 16.766383], [0.415195, 3.805884, 16.766664], [1.9457, 5.593615, 15.518487], [2.749678, 3.070965, 15.518214], [-0.403155, 4.884445, 14.445924], [0.414809, 2.359821, 14.444277], [1.954599, 4.159852, 13.258087], [-1.942311, 1.634861, 13.259729], [-0.384449, 3.445057, 12.146494], [0.39759, 5.969987, 12.150618], [1.953909, 2.700098, 10.97768], [2.740185, 5.223772, 10.975525], [-0.386161, 1.993959, 9.880208], [0.399176, 4.509718, 9.868021], [1.929537, 6.312321, 8.682693], [2.751895, 3.772708, 8.686627], [-0.392427, 5.599481, 7.609573], [0.407772, 3.080108, 7.606537], [1.935506, 4.865618, 6.354071], [-1.926262, 7.38527, 6.362647], [-2.740465, 5.600886, 18.018533], [2.75198, 3.077757, 18.01779], [-0.402919, 4.89373, 19.09147], [0.413888, 7.416528, 19.089961], [-2.731579, 4.171663, 20.27221], [-1.940877, 6.695241, 20.272114], [4.297715, 3.45157, 21.390644], [0.394948, 5.975289, 21.390875], [1.954757, 2.713588, 22.550664], [-1.945284, 5.236997, 22.550415], [-0.387163, 3.435453, 0.573438], [0.395837, 0.911349, 0.57493], [1.957095, 7.744477, 1.73554], [2.735121, 5.219192, 1.734288], [-0.390131, 1.97346, 2.856479], [0.398948, 4.498508, 2.852158], [1.93764, 6.300204, 4.033991], [-1.928938, 3.778144, 4.036121], [-0.397082, 0.545326, 5.090036], [0.409068, 3.070575, 5.109636], [-0.403141, 1.282961, 16.767045], [-4.267874, 3.806111, 16.766589], [-2.737405, 5.594216, 15.518146], [-1.932595, 3.070857, 15.51811], [-0.402937, -0.163437, 14.443971], [0.41535, 7.406236, 14.444698], [-2.72734, 4.159782, 13.259212], [-1.940914, 6.683743, 13.258672], [-0.384577, 8.495949, 12.148918], [0.398889, 0.922445, 12.153321], [-2.725798, 2.700659, 10.978747], [-1.943019, 5.221805, 10.980014], [-0.387566, 7.029505, 9.866905], [-4.281994, 4.504372, 9.874319], [-2.736204, 6.317228, 8.690031], [-1.92777, 3.786869, 8.683041], [-0.39051, 0.560274, 7.614174], [0.405608, 8.118583, 7.613121], [-2.74201, 4.864405, 6.352361], [-1.928225, 2.34187, 6.354011]]}, "relaxed_by_dft_angstrom": {"symbols": ["Ru", "Ru", "Ru", "Ru", "Ru", "Ru", "Ru", "Ru", "Ru", "Ru", "Ru", "Ru", "Ru", "Ru", "Ru", "Ru", "Ru", "Ru", "Ru", "Ru", "Ru", "Ru", "Ru", "Ru", "Ru", "Ru", "Ru", "Ru", "Ru", "Ru", "Ru", "Ru", "Ru", "Ru", "Ru", "Ru", "Ru", "Ru", "Ru", "Ru", "Ru", "Ru", "Ru", "Ru", "Ru", "Ru", "Ru", "Ru", "Ru", "Ru", "Ru", "Ru", "Ru", "Ru", "Ru", "Ru", "Ru", "Ru", "Ru", "Ru", "Ru", "Ru", "Ru", "Ru", "Ru", "Ru", "Ru", "Ru", "Ru", "Ru", "Ru", "Ru", "Ru", "Ru", "Ru", "Ru", "Rh", "Ru", "Ru", "Ru"], "cell": [[4.682946, 5.046903, 0.0], [-4.682946, 5.046903, 0.0], [0.0, -1.429956, 23.09771]], "positions": [[1.943375, 5.601507, 18.017621], [-1.931476, 3.078355, 18.018219], [-0.403151, -0.153194, 19.090451], [0.414096, 2.370356, 19.090844], [1.952718, 4.171513, 20.271739], [-1.941542, 1.648273, 20.271753], [-0.38426, 3.452045, 21.390285], [0.395923, 0.928505, 21.389833], [-2.727739, 2.714195, 22.550513], [2.738534, 5.237965, 22.550441], [-0.384874, 8.481736, 0.574296], [0.39701, 5.958417, 0.574451], [1.956966, 2.697419, 1.73425], [-1.945364, 5.220983, 1.734027], [-0.390125, 7.023838, 2.85394], [-4.283355, 4.49952, 2.852515], [-2.744163, 6.304388, 4.034785], [2.756725, 3.778433, 4.032842], [-0.398991, 5.593992, 5.109747], [0.410929, 8.117475, 5.108471], [-0.402799, 6.329314, 16.766036], [0.414186, 3.806596, 16.767439], [1.945003, 5.59391, 15.518663], [2.748892, 3.070882, 15.518838], [-0.403454, 4.882768, 14.448085], [0.414531, 2.359216, 14.443782], [1.954058, 4.158659, 13.259574], [-1.944047, 1.633462, 13.260477], [-0.38657, 3.442458, 12.143715], [0.396418, 5.96791, 12.149081], [1.952591, 2.698463, 10.981067], [2.738139, 5.224111, 10.97845], [-0.386265, 1.990325, 9.875966], [0.39683, 4.507866, 9.867715], [1.929548, 6.310294, 8.684323], [2.75339, 3.769099, 8.691492], [-0.392921, 5.597314, 7.607659], [0.406777, 3.079464, 7.603023], [1.941734, 4.869077, 6.357315], [-1.928431, 7.389726, 6.362377], [-2.740433, 5.600769, 18.017636], [2.751259, 3.077517, 18.017466], [-0.402923, 4.893873, 19.091387], [0.414356, 7.417032, 19.090386], [-2.730284, 4.172146, 20.272156], [-1.941453, 6.694809, 20.272029], [4.298561, 3.451562, 21.389771], [0.395646, 5.975572, 21.390705], [1.955311, 2.714656, 22.550531], [-1.944448, 5.237983, 22.550352], [-0.387165, 3.435545, 0.571621], [0.396424, 0.91256, 0.575141], [1.959404, 7.745566, 1.735955], [2.736267, 5.218858, 1.733551], [-0.387582, 1.974838, 2.857724], [0.399478, 4.500762, 2.851854], [1.937032, 6.302283, 4.032274], [-1.92645, 3.780534, 4.035681], [-0.395464, 0.547458, 5.087795], [0.411613, 3.076486, 5.107696], [-0.401875, 1.28323, 16.767623], [-4.269703, 3.806038, 16.766719], [-2.73823, 5.594223, 15.518268], [-1.933583, 3.071091, 15.519274], [-0.404322, -0.162864, 14.441768], [0.415258, 7.406811, 14.444032], [-2.728484, 4.158567, 13.260477], [-1.942031, 6.684226, 13.259928], [-0.385528, 8.493393, 12.151036], [0.398744, 0.921071, 12.152339], [-2.72581, 2.698108, 10.982663], [-1.945224, 5.220212, 10.98133], [-0.390229, 7.02709, 9.865314], [-4.284288, 4.50002, 9.873773], [-2.736897, 6.317513, 8.69236], [-1.930135, 3.78953, 8.685482], [-0.396245, 0.55597, 7.613861], [0.406037, 8.117994, 7.613406], [-2.741645, 4.862615, 6.3531], [-1.926893, 2.341867, 6.352998]]}}, {"cell": "(11-22) twin boundary with one Rh", "site": "in place of one Ru, 0.0 Å from site 4, with like sites only 2.63 Å apart, 12 neighbours at 2.64–2.74 Å and the next at 3.75", "energy_from_the_grain_eV": -0.036, "k_mesh": [5, 5, 2], "energy_eV": -471776.2040755489, "stress_GPa": [[1.8497, -0.0097, 0.0179], [-0.0097, 1.0004, 0.0708], [0.0179, 0.0708, -0.1127]], "total_site_moment_bohr_magnetons": 0.0, "start_made_by": "relaxation in the learned potential PET-OMat", "start_angstrom": {"symbols": ["Ru", "Ru", "Ru", "Ru", "Ru", "Rh", "Ru", "Ru", "Ru", "Ru", "Ru", "Ru", "Ru", "Ru", "Ru", "Ru", "Ru", "Ru", "Ru", "Ru", "Ru", "Ru", "Ru", "Ru", "Ru", "Ru", "Ru", "Ru", "Ru", "Ru", "Ru", "Ru", "Ru", "Ru", "Ru", "Ru", "Ru", "Ru", "Ru", "Ru", "Ru", "Ru", "Ru", "Ru", "Ru", "Ru", "Ru", "Ru", "Ru", "Ru", "Ru", "Ru", "Ru", "Ru", "Ru", "Ru", "Ru", "Ru", "Ru", "Ru", "Ru", "Ru", "Ru", "Ru", "Ru", "Ru", "Ru", "Ru", "Ru", "Ru", "Ru", "Ru", "Ru", "Ru", "Ru", "Ru", "Ru", "Ru", "Ru", "Ru"], "cell": [[4.682946, 5.046903, 0.0], [-4.682946, 5.046903, 0.0], [0.0, -1.429956, 23.09771]], "positions": [[1.939911, 5.595535, 18.010412], [-1.933719, 3.070226, 18.012376], [-0.397469, -0.163219, 19.083371], [0.425676, 2.369978, 19.086884], [1.951117, 4.15992, 20.269547], [-1.938887, 1.644312, 20.278639], [-0.379978, 3.45897, 21.397148], [0.405495, 0.924709, 21.392247], [-2.730052, 2.721314, 22.561853], [2.736265, 5.232289, 22.557883], [-0.386904, 8.481308, 0.577536], [0.398874, 5.956433, 0.575693], [1.956954, 2.697502, 1.73662], [-1.946947, 5.219336, 1.735726], [-0.390732, 7.021795, 2.854431], [-4.283931, 4.498941, 2.854962], [-2.745221, 6.301349, 4.036315], [2.755109, 3.777277, 4.038202], [-0.398064, 5.593286, 5.108454], [0.408674, 8.116495, 5.109174], [-0.404875, 6.329163, 16.763598], [0.415391, 3.808011, 16.764111], [1.944535, 5.59455, 15.518806], [2.748984, 3.072196, 15.517734], [-0.40334, 4.884902, 14.442472], [0.413871, 2.360922, 14.443763], [1.953359, 4.161306, 13.257463], [-1.942252, 1.637358, 13.258696], [-0.386148, 3.449516, 12.148959], [0.397184, 5.972554, 12.149438], [1.955269, 2.700543, 10.97638], [2.738909, 5.223581, 10.977045], [-0.387672, 1.988162, 9.867553], [0.398654, 4.51085, 9.868293], [1.937607, 6.311117, 8.682484], [2.756142, 3.787637, 8.682301], [-0.396593, 5.600852, 7.609066], [0.407576, 3.077159, 7.608668], [1.937807, 4.864145, 6.360036], [-1.927445, 7.38648, 6.359684], [-2.736592, 5.595089, 18.015259], [2.752109, 3.071341, 18.019992], [-0.403124, 4.891558, 19.091315], [0.409412, 7.417332, 19.08464], [-2.73243, 4.178321, 20.273412], [-1.943366, 6.692837, 20.271733], [4.29859, 3.44985, 21.389819], [0.390791, 5.969985, 21.396587], [1.956135, 2.713531, 22.552228], [-1.943533, 5.23985, 22.548164], [-0.386128, 3.43231, 0.574664], [0.395687, 0.909087, 0.577153], [1.956319, 7.745025, 1.73815], [2.73617, 5.222513, 1.733088], [-0.389959, 1.976541, 2.855657], [0.399993, 4.499444, 2.853905], [1.938286, 6.300968, 4.035702], [-1.928078, 3.778154, 4.036744], [-0.398479, 0.546337, 5.108828], [0.408569, 3.070232, 5.109589], [-0.402032, 1.283856, 16.766021], [-4.267153, 3.806956, 16.766508], [-2.738536, 5.597082, 15.516138], [-1.932746, 3.074457, 15.52071], [-0.403255, -0.162873, 14.443319], [0.414347, 7.407091, 14.443414], [-2.729266, 4.161018, 13.258382], [-1.942073, 6.684799, 13.257687], [-0.386049, 8.496508, 12.148978], [0.397, 0.925795, 12.149445], [-2.727694, 2.700648, 10.976487], [-1.944148, 5.223507, 10.977168], [-0.387723, 7.035081, 9.86742], [-4.284217, 4.510754, 9.868394], [-2.745226, 6.311136, 8.682496], [-1.926695, 3.787585, 8.682297], [-0.396558, 0.553816, 7.609254], [0.407839, 8.124138, 7.608539], [-2.745031, 4.863955, 6.3599], [-1.927398, 2.33977, 6.360353]]}, "relaxed_by_dft_angstrom": {"symbols": ["Ru", "Ru", "Ru", "Ru", "Ru", "Rh", "Ru", "Ru", "Ru", "Ru", "Ru", "Ru", "Ru", "Ru", "Ru", "Ru", "Ru", "Ru", "Ru", "Ru", "Ru", "Ru", "Ru", "Ru", "Ru", "Ru", "Ru", "Ru", "Ru", "Ru", "Ru", "Ru", "Ru", "Ru", "Ru", "Ru", "Ru", "Ru", "Ru", "Ru", "Ru", "Ru", "Ru", "Ru", "Ru", "Ru", "Ru", "Ru", "Ru", "Ru", "Ru", "Ru", "Ru", "Ru", "Ru", "Ru", "Ru", "Ru", "Ru", "Ru", "Ru", "Ru", "Ru", "Ru", "Ru", "Ru", "Ru", "Ru", "Ru", "Ru", "Ru", "Ru", "Ru", "Ru", "Ru", "Ru", "Ru", "Ru", "Ru", "Ru"], "cell": [[4.682946, 5.046903, 0.0], [-4.682946, 5.046903, 0.0], [0.0, -1.429956, 23.09771]], "positions": [[1.94089, 5.596861, 18.013038], [-1.934213, 3.071952, 18.013838], [-0.398603, -0.165526, 19.081795], [0.423846, 2.367699, 19.089927], [1.953614, 4.160703, 20.266836], [-1.940542, 1.644768, 20.275908], [-0.381267, 3.460188, 21.400062], [0.403613, 0.927838, 21.392327], [-2.730512, 2.723075, 22.560742], [2.736577, 5.232492, 22.556294], [-0.38714, 8.479839, 0.578069], [0.400493, 5.956868, 0.578268], [1.957092, 2.697146, 1.735706], [-1.94656, 5.218428, 1.736701], [-0.390393, 7.020293, 2.855199], [-4.283926, 4.499775, 2.855381], [-2.74477, 6.300913, 4.035773], [2.754522, 3.778134, 4.039284], [-0.398984, 5.592834, 5.109292], [0.409662, 8.116069, 5.109088], [-0.402169, 6.328628, 16.762435], [0.41544, 3.808253, 16.762456], [1.945516, 5.596427, 15.520606], [2.748948, 3.071813, 15.518104], [-0.404221, 4.885218, 14.442885], [0.413911, 2.361376, 14.442344], [1.954404, 4.161783, 13.257438], [-1.943111, 1.637325, 13.257877], [-0.386073, 3.449144, 12.148575], [0.397166, 5.971108, 12.149165], [1.955639, 2.700549, 10.977336], [2.738283, 5.224061, 10.977342], [-0.387318, 1.987715, 9.868293], [0.398252, 4.511847, 9.867876], [1.937204, 6.310877, 8.683345], [2.756421, 3.787443, 8.683282], [-0.396589, 5.600146, 7.608264], [0.406932, 3.076347, 7.608556], [1.938255, 4.864242, 6.360569], [-1.927966, 7.388337, 6.359606], [-2.736305, 5.594326, 18.013287], [2.751533, 3.069486, 18.018909], [-0.401942, 4.890416, 19.091018], [0.409579, 7.417352, 19.086747], [-2.731404, 4.177986, 20.274463], [-1.944383, 6.69223, 20.272652], [4.300962, 3.449026, 21.390348], [0.390348, 5.969819, 21.398035], [1.955697, 2.714334, 22.552024], [-1.944703, 5.241612, 22.546751], [-0.387186, 3.431306, 0.575952], [0.395349, 0.908676, 0.580505], [1.955771, 7.745099, 1.737549], [2.736508, 5.221425, 1.730389], [-0.388335, 1.976841, 2.856045], [0.399419, 4.499844, 2.855436], [1.938643, 6.301722, 4.036185], [-1.927452, 3.775972, 4.034243], [-0.399044, 0.545267, 5.109643], [0.409681, 3.069351, 5.10941], [-0.400962, 1.285211, 16.76453], [-4.26892, 3.807541, 16.764096], [-2.738968, 5.596994, 15.515346], [-1.933641, 3.074028, 15.520381], [-0.403503, -0.16345, 14.442069], [0.415789, 7.408194, 14.441488], [-2.728601, 4.161291, 13.257201], [-1.94273, 6.685055, 13.258179], [-0.385441, 8.495726, 12.148721], [0.396535, 0.926336, 12.148388], [-2.72774, 2.700741, 10.977128], [-1.944464, 5.224153, 10.976258], [-0.387532, 7.035162, 9.868243], [-4.28436, 4.511343, 9.868088], [-2.745807, 6.311098, 8.682451], [-1.926357, 3.787488, 8.682901], [-0.396814, 0.552785, 7.60886], [0.407583, 8.123851, 7.608435], [-2.74378, 4.864714, 6.360444], [-1.928455, 2.340805, 6.360881]]}}, {"cell": "clean Σ7(0001) twist boundary", "k_mesh": [5, 5, 1], "energy_eV": -494812.4085025816, "stress_GPa": [[0.6578, 0.0154, 0.0758], [0.0154, 0.58, 0.4806], [0.0758, 0.4806, -0.583]], "total_site_moment_bohr_magnetons": 0.0, "start_made_by": "relaxation in the learned potential PET-OMat", "start_angstrom": {"symbols": ["Ru", "Ru", "Ru", "Ru", "Ru", "Ru", "Ru", "Ru", "Ru", "Ru", "Ru", "Ru", "Ru", "Ru", "Ru", "Ru", "Ru", "Ru", "Ru", "Ru", "Ru", "Ru", "Ru", "Ru", "Ru", "Ru", "Ru", "Ru", "Ru", "Ru", "Ru", "Ru", "Ru", "Ru", "Ru", "Ru", "Ru", "Ru", "Ru", "Ru", "Ru", "Ru", "Ru", "Ru", "Ru", "Ru", "Ru", "Ru", "Ru", "Ru", "Ru", "Ru", "Ru", "Ru", "Ru", "Ru", "Ru", "Ru", "Ru", "Ru", "Ru", "Ru", "Ru", "Ru", "Ru", "Ru", "Ru", "Ru", "Ru", "Ru", "Ru", "Ru", "Ru", "Ru", "Ru", "Ru", "Ru", "Ru", "Ru", "Ru", "Ru", "Ru", "Ru", "Ru"], "cell": [[6.75925, 2.341473, 0.0], [1.35185, 7.024419, 0.0], [0.225308, 2.809767, 25.827049]], "positions": [[0.902868, 3.211576, 22.634739], [6.273424, 4.771866, 20.570507], [2.272997, 5.568204, 22.641307], [0.995891, 4.755861, 20.528429], [3.634771, 7.895809, 22.659712], [2.262351, 7.191777, 20.583], [4.953037, 10.230827, 22.644286], [3.587868, 9.466134, 20.482817], [4.951775, 5.563034, 22.679891], [3.578474, 4.743721, 20.551294], [6.321469, 7.865378, 22.657082], [4.992962, 7.099325, 20.512741], [7.659033, 10.244788, 22.645814], [6.302421, 9.418321, 20.603267], [0.686711, 0.401295, 1.081702], [7.665914, 11.79725, 24.779835], [2.037118, 2.747386, 1.080806], [0.915997, 4.772589, 24.774962], [3.38613, 5.085299, 1.077103], [2.259016, 7.119687, 24.779676], [4.741876, 7.427949, 1.081066], [3.609691, 9.457248, 24.762253], [4.742724, 2.742212, 1.099537], [3.611227, 4.769961, 24.778631], [6.094287, 5.078427, 1.082655], [4.96678, 7.113478, 24.78574], [7.437415, 7.425723, 1.085965], [6.316775, 9.451075, 24.780367], [2.073836, 7.429092, 5.292091], [7.447708, 8.988986, 3.225661], [2.058842, 2.777042, 5.256673], [0.695641, 1.953935, 3.215358], [3.355308, 5.101786, 5.345286], [2.030174, 4.332796, 3.208727], [4.771797, 7.448068, 5.310386], [3.399852, 6.637977, 3.18046], [4.764372, 2.740607, 5.386003], [3.401707, 1.964692, 3.215275], [6.095573, 5.000514, 5.281654], [4.718445, 4.304192, 3.206577], [7.356886, 7.44464, 5.325313], [6.078654, 6.628881, 3.219114], [1.527866, 5.028132, 16.110754], [6.664718, 7.181141, 18.223745], [4.035603, 4.066397, 16.116173], [2.498455, 3.848061, 18.25843], [7.931295, 10.066205, 16.132493], [6.378504, 9.893301, 18.171444], [3.668701, 6.715937, 16.137154], [2.118374, 6.446765, 18.192878], [6.184978, 5.710265, 16.138042], [4.672639, 5.524188, 18.300774], [3.288831, 9.412189, 16.096887], [0.430285, 2.116533, 18.216664], [5.777623, 8.407314, 16.131516], [4.251338, 8.155354, 18.227038], [1.547048, 5.052375, 11.862162], [6.749485, 7.171768, 13.999498], [4.0543, 4.053639, 11.860983], [2.508498, 3.827598, 13.985798], [7.913766, 10.072383, 11.869683], [6.371462, 9.851587, 13.999765], [3.662779, 6.722991, 11.852136], [2.12053, 6.497933, 13.99763], [6.176185, 5.726581, 11.863688], [4.634583, 5.501326, 14.008517], [1.924368, 2.37216, 11.861516], [0.383234, 2.151433, 13.992624], [5.788143, 8.395804, 11.874574], [4.242523, 8.169536, 14.001038], [1.635983, 5.043784, 7.643166], [6.769664, 7.19568, 9.746989], [4.04586, 4.058929, 7.639888], [2.518893, 3.815795, 9.731402], [7.87046, 10.105978, 7.635613], [5.010824, 2.811502, 9.765272], [3.630803, 6.701983, 7.554616], [2.112703, 6.516207, 9.725546], [6.170389, 5.782035, 7.66414], [4.627182, 5.50647, 9.725727], [1.912656, 2.330351, 7.690208], [0.361871, 2.15711, 9.729363], [5.796156, 8.373907, 7.608014], [4.259148, 8.157594, 9.742872]]}, "relaxed_by_dft_angstrom": {"symbols": ["Ru", "Ru", "Ru", "Ru", "Ru", "Ru", "Ru", "Ru", "Ru", "Ru", "Ru", "Ru", "Ru", "Ru", "Ru", "Ru", "Ru", "Ru", "Ru", "Ru", "Ru", "Ru", "Ru", "Ru", "Ru", "Ru", "Ru", "Ru", "Ru", "Ru", "Ru", "Ru", "Ru", "Ru", "Ru", "Ru", "Ru", "Ru", "Ru", "Ru", "Ru", "Ru", "Ru", "Ru", "Ru", "Ru", "Ru", "Ru", "Ru", "Ru", "Ru", "Ru", "Ru", "Ru", "Ru", "Ru", "Ru", "Ru", "Ru", "Ru", "Ru", "Ru", "Ru", "Ru", "Ru", "Ru", "Ru", "Ru", "Ru", "Ru", "Ru", "Ru", "Ru", "Ru", "Ru", "Ru", "Ru", "Ru", "Ru", "Ru", "Ru", "Ru", "Ru", "Ru"], "cell": [[6.75925, 2.341473, 0.0], [1.35185, 7.024419, 0.0], [0.225308, 2.809767, 25.827049]], "positions": [[0.908792, 3.205476, 22.630252], [6.289533, 4.764894, 20.567296], [2.272858, 5.557547, 22.635755], [0.986373, 4.737231, 20.539075], [3.629604, 7.889319, 22.662644], [2.272736, 7.161603, 20.574546], [4.957556, 10.221301, 22.638516], [3.597254, 9.46409, 20.501941], [4.958827, 5.553173, 22.67764], [3.583399, 4.739599, 20.54551], [6.322589, 7.866634, 22.65319], [4.987436, 7.086538, 20.51908], [7.662405, 10.235023, 22.640287], [6.300674, 9.409823, 20.586335], [0.688528, 0.401273, 1.095444], [7.66629, 11.79822, 24.766783], [2.039298, 2.750667, 1.087625], [0.918363, 4.769259, 24.771678], [3.388663, 5.08893, 1.098839], [2.262864, 7.117142, 24.771539], [4.740085, 7.43395, 1.097937], [3.609862, 9.453592, 24.751876], [4.745325, 2.746498, 1.110454], [3.615456, 4.765013, 24.762643], [6.093595, 5.081548, 1.091955], [4.967098, 7.110065, 24.763826], [7.437149, 7.429977, 1.088748], [6.317033, 9.448626, 24.774463], [2.062757, 7.436791, 5.297872], [7.445714, 8.995305, 3.231039], [2.064392, 2.788939, 5.275507], [0.695929, 1.963811, 3.220875], [3.366294, 5.114991, 5.339251], [2.032436, 4.332841, 3.21257], [4.76922, 7.453279, 5.315918], [3.395908, 6.647746, 3.182224], [4.759841, 2.743291, 5.36512], [3.399234, 1.97564, 3.221279], [6.088373, 5.031912, 5.288662], [4.727035, 4.310366, 3.203161], [7.369325, 7.462649, 5.316503], [6.082201, 6.64078, 3.224191], [1.530126, 5.043136, 16.115482], [6.673588, 7.184978, 18.225622], [4.039669, 4.070057, 16.118487], [2.489797, 3.851593, 18.252466], [7.925754, 10.073951, 16.134712], [6.375124, 9.906801, 18.189666], [3.66809, 6.725406, 16.140739], [2.125283, 6.468551, 18.201953], [6.18271, 5.722132, 16.143165], [4.661313, 5.544233, 18.273199], [3.285354, 9.416169, 16.100107], [0.416734, 2.141605, 18.21412], [5.780229, 8.416187, 16.133762], [4.257736, 8.169572, 18.232619], [1.549224, 5.049625, 11.85374], [6.744457, 7.173854, 14.006943], [4.054473, 4.050647, 11.844917], [2.507241, 3.82872, 14.003605], [7.910844, 10.067573, 11.860994], [6.368734, 9.854477, 14.011397], [3.661501, 6.720672, 11.840802], [2.120823, 6.497823, 14.005657], [6.172593, 5.725614, 11.855891], [4.633011, 5.502563, 14.019895], [1.923936, 2.368489, 11.849815], [0.383732, 2.155296, 13.99988], [5.786143, 8.393932, 11.855855], [4.23963, 8.171379, 14.016644], [1.622238, 5.03875, 7.640122], [6.764555, 7.179211, 9.741753], [4.036976, 4.044691, 7.632622], [2.513121, 3.805672, 9.728886], [7.878681, 10.081303, 7.640669], [5.010843, 2.807336, 9.762901], [3.637635, 6.68282, 7.584277], [2.112224, 6.502581, 9.719521], [6.159208, 5.759993, 7.656279], [4.624528, 5.495915, 9.721134], [1.912095, 2.314523, 7.671173], [0.364678, 2.149043, 9.725783], [5.803502, 8.370088, 7.613211], [4.252063, 8.153317, 9.739669]]}}, {"cell": "Σ7(0001) twist boundary with one Rh", "site": "in place of one Ru, 0.4 Å from site 3, 10 neighbours at 2.45–2.76 Å and the next at 3.37", "energy_from_the_grain_eV": -0.218, "k_mesh": [5, 5, 1], "energy_eV": -495337.1752426742, "stress_GPa": [[0.5868, 0.0451, 0.1237], [0.0451, 0.5358, 0.1032], [0.1237, 0.1032, -0.6221]], "total_site_moment_bohr_magnetons": 0.0, "start_made_by": "relaxation in the learned potential PET-OMat", "start_angstrom": {"symbols": ["Ru", "Ru", "Ru", "Ru", "Ru", "Ru", "Ru", "Ru", "Ru", "Ru", "Ru", "Ru", "Ru", "Ru", "Ru", "Ru", "Ru", "Ru", "Ru", "Ru", "Ru", "Ru", "Ru", "Ru", "Ru", "Ru", "Ru", "Ru", "Ru", "Ru", "Ru", "Ru", "Ru", "Ru", "Ru", "Ru", "Ru", "Ru", "Ru", "Ru", "Ru", "Ru", "Ru", "Ru", "Ru", "Ru", "Ru", "Ru", "Ru", "Ru", "Ru", "Ru", "Ru", "Ru", "Ru", "Ru", "Ru", "Ru", "Ru", "Ru", "Ru", "Ru", "Ru", "Ru", "Ru", "Ru", "Ru", "Ru", "Ru", "Ru", "Rh", "Ru", "Ru", "Ru", "Ru", "Ru", "Ru", "Ru", "Ru", "Ru", "Ru", "Ru", "Ru", "Ru"], "cell": [[6.75925, 2.341473, 0.0], [1.35185, 7.024419, 0.0], [0.225308, 2.809767, 25.827049]], "positions": [[1.222759, 3.236077, 22.648221], [6.616612, 4.823572, 20.605747], [2.560351, 5.564211, 22.637162], [1.208267, 4.792515, 20.486373], [3.919582, 7.911522, 22.689649], [2.583849, 7.130658, 20.563779], [5.278353, 10.222698, 22.644327], [3.92379, 9.502782, 20.573683], [5.245472, 5.570215, 22.654157], [3.857841, 4.719863, 20.543562], [6.608193, 7.895046, 22.654365], [5.226246, 7.099002, 20.531527], [7.987478, 10.250168, 22.646901], [6.694083, 9.427065, 20.567979], [0.984875, 0.423159, 1.096437], [7.964949, 11.820202, 24.771559], [2.344806, 2.767408, 1.09384], [1.214328, 4.790201, 24.766045], [3.694949, 5.108688, 1.115541], [2.568257, 7.130101, 24.778214], [5.042097, 7.448059, 1.099225], [3.913765, 9.473448, 24.771351], [5.040325, 2.76535, 1.111779], [3.917026, 4.780617, 24.76182], [6.398577, 5.101474, 1.102812], [5.267117, 7.125545, 24.770215], [7.741678, 7.448645, 1.086715], [6.623925, 9.468039, 24.779525], [2.292162, 7.478094, 5.337781], [7.736712, 9.032804, 3.221443], [2.417666, 2.834548, 5.321013], [1.011265, 1.986608, 3.218362], [3.694051, 5.128393, 5.299252], [2.349538, 4.334929, 3.220613], [5.035808, 7.391585, 5.34068], [3.678123, 6.687218, 3.192267], [5.001245, 2.769876, 5.372616], [3.691471, 1.973536, 3.226524], [6.418354, 5.07919, 5.319279], [5.051354, 4.326303, 3.226854], [7.732445, 7.47603, 5.227203], [6.380418, 6.657777, 3.227368], [1.253734, 5.041748, 16.105502], [6.462836, 7.153859, 18.224633], [3.746927, 4.060922, 16.127399], [2.224926, 3.806314, 18.24875], [7.598116, 10.043215, 16.140209], [6.006958, 9.863281, 18.225232], [3.352303, 6.719551, 16.144303], [1.779965, 6.489764, 18.245003], [5.893332, 5.721128, 16.139818], [4.37796, 5.580946, 18.193312], [2.999259, 9.391583, 16.129877], [0.103366, 2.121424, 18.173608], [5.48803, 8.388014, 16.143876], [3.958386, 8.135475, 18.320817], [1.249497, 5.031094, 11.859533], [6.451761, 7.15921, 14.010307], [3.752915, 4.027571, 11.859284], [2.209588, 3.808211, 14.013575], [7.618919, 10.049829, 11.866945], [6.06594, 9.836496, 14.018521], [3.368831, 6.707799, 11.846446], [1.823245, 6.486471, 14.007661], [5.87031, 5.710145, 11.864854], [4.335058, 5.489648, 14.016136], [1.627454, 2.354541, 11.85413], [0.087218, 2.136894, 14.00812], [5.487735, 8.379485, 11.851459], [3.943607, 8.156345, 14.032267], [1.255254, 5.028769, 7.692751], [6.445427, 7.14884, 9.746031], [3.751969, 3.958648, 7.611389], [2.219012, 3.77418, 9.741814], [7.664793, 10.053374, 7.638318], [4.734116, 2.809514, 9.770982], [3.426976, 6.703266, 7.594146], [1.835226, 6.490271, 9.74615], [5.814262, 5.749743, 7.653622], [4.314879, 5.454859, 9.737954], [1.587974, 2.278112, 7.616133], [0.066937, 2.137685, 9.743156], [5.497698, 8.3882, 7.662999], [3.938475, 8.151816, 9.731376]]}, "relaxed_by_dft_angstrom": {"symbols": ["Ru", "Ru", "Ru", "Ru", "Ru", "Ru", "Ru", "Ru", "Ru", "Ru", "Ru", "Ru", "Ru", "Ru", "Ru", "Ru", "Ru", "Ru", "Ru", "Ru", "Ru", "Ru", "Ru", "Ru", "Ru", "Ru", "Ru", "Ru", "Ru", "Ru", "Ru", "Ru", "Ru", "Ru", "Ru", "Ru", "Ru", "Ru", "Ru", "Ru", "Ru", "Ru", "Ru", "Ru", "Ru", "Ru", "Ru", "Ru", "Ru", "Ru", "Ru", "Ru", "Ru", "Ru", "Ru", "Ru", "Ru", "Ru", "Ru", "Ru", "Ru", "Ru", "Ru", "Ru", "Ru", "Ru", "Ru", "Ru", "Ru", "Ru", "Rh", "Ru", "Ru", "Ru", "Ru", "Ru", "Ru", "Ru", "Ru", "Ru", "Ru", "Ru", "Ru", "Ru"], "cell": [[6.75925, 2.341473, 0.0], [1.35185, 7.024419, 0.0], [0.225308, 2.809767, 25.827049]], "positions": [[1.205086, 3.245361, 22.646599], [6.591413, 4.84147, 20.589763], [2.552038, 5.580062, 22.637496], [1.218667, 4.806418, 20.500285], [3.912947, 7.922548, 22.684964], [2.564885, 7.154441, 20.568227], [5.263036, 10.243228, 22.645793], [3.911612, 9.505898, 20.543204], [5.237385, 5.584254, 22.655627], [3.846808, 4.746264, 20.556791], [6.605314, 7.907639, 22.655002], [5.229031, 7.126205, 20.534082], [7.972552, 10.268644, 22.644284], [6.672004, 9.445084, 20.577334], [0.976399, 0.430126, 1.101874], [7.957245, 11.828767, 24.774305], [2.334216, 2.773478, 1.100039], [1.203849, 4.798822, 24.759912], [3.687331, 5.114005, 1.107952], [2.560544, 7.13765, 24.77647], [5.033097, 7.45255, 1.095699], [3.904045, 9.483197, 24.761779], [5.030524, 2.77025, 1.108106], [3.90464, 4.791008, 24.768966], [6.392432, 5.105326, 1.101849], [5.259453, 7.137089, 24.771267], [7.734335, 7.453804, 1.08541], [6.615054, 9.476615, 24.779371], [2.309794, 7.482935, 5.339043], [7.733646, 9.02912, 3.220445], [2.393167, 2.816807, 5.300827], [0.997083, 1.985597, 3.212886], [3.684102, 5.115021, 5.316214], [2.336951, 4.345376, 3.222022], [5.028674, 7.417488, 5.327102], [3.676723, 6.682123, 3.190695], [5.007835, 2.787763, 5.3675], [3.685951, 1.978493, 3.223271], [6.406572, 5.068207, 5.309528], [5.036748, 4.328947, 3.233226], [7.715037, 7.470024, 5.248177], [6.374897, 6.660349, 3.224713], [1.258196, 5.02079, 16.101846], [6.45793, 7.141772, 18.231885], [3.755652, 4.044385, 16.128721], [2.242827, 3.806705, 18.255201], [7.616842, 10.032649, 16.1405], [6.022893, 9.83639, 18.213309], [3.368344, 6.702631, 16.143451], [1.797207, 6.4624, 18.233145], [5.906045, 5.698197, 16.143269], [4.387374, 5.545778, 18.223696], [3.008502, 9.382032, 16.131895], [0.132136, 2.090814, 18.19715], [5.496685, 8.372832, 16.147993], [3.97228, 8.120201, 18.282922], [1.254347, 5.025607, 11.858284], [6.46452, 7.152296, 14.013653], [3.759468, 4.020525, 11.863165], [2.217353, 3.799664, 14.010878], [7.630417, 10.045041, 11.865398], [6.073503, 9.827387, 14.015052], [3.377887, 6.703105, 11.848699], [1.832921, 6.476981, 14.016705], [5.878606, 5.703321, 11.867279], [4.345844, 5.482227, 14.013854], [1.634355, 2.348521, 11.85603], [0.096581, 2.124957, 14.006183], [5.493322, 8.374538, 11.856158], [3.95443, 8.146065, 14.027057], [1.272945, 5.019508, 7.67341], [6.460388, 7.154882, 9.74599], [3.768417, 3.969208, 7.622667], [2.225465, 3.780777, 9.748021], [7.650694, 10.074291, 7.63536], [4.737265, 2.801756, 9.76925], [3.417774, 6.721305, 7.589577], [1.838488, 6.486544, 9.748132], [5.827504, 5.738821, 7.663132], [4.322008, 5.457078, 9.741111], [1.600558, 2.280564, 7.638598], [0.073209, 2.137353, 9.738569], [5.487628, 8.377769, 7.657951], [3.949404, 8.14534, 9.728917]]}}, {"cell": "Σ7(0001) twist boundary with one Rh", "site": "in place of one Ru, 0.0 Å from site 14, 12 neighbours at 2.63–2.83 Å and the next at 3.73", "energy_from_the_grain_eV": -0.209, "k_mesh": [5, 5, 1], "energy_eV": -495337.1660356362, "stress_GPa": [[0.6093, 0.0336, -0.1041], [0.0336, 0.5293, 0.5756], [-0.1041, 0.5756, -0.6773]], "total_site_moment_bohr_magnetons": 0.0, "start_made_by": "relaxation in the learned potential PET-OMat", "start_angstrom": {"symbols": ["Ru", "Ru", "Ru", "Ru", "Ru", "Ru", "Ru", "Ru", "Ru", "Ru", "Ru", "Ru", "Ru", "Ru", "Ru", "Ru", "Ru", "Ru", "Ru", "Ru", "Ru", "Ru", "Ru", "Ru", "Ru", "Ru", "Ru", "Ru", "Ru", "Ru", "Ru", "Ru", "Rh", "Ru", "Ru", "Ru", "Ru", "Ru", "Ru", "Ru", "Ru", "Ru", "Ru", "Ru", "Ru", "Ru", "Ru", "Ru", "Ru", "Ru", "Ru", "Ru", "Ru", "Ru", "Ru", "Ru", "Ru", "Ru", "Ru", "Ru", "Ru", "Ru", "Ru", "Ru", "Ru", "Ru", "Ru", "Ru", "Ru", "Ru", "Ru", "Ru", "Ru", "Ru", "Ru", "Ru", "Ru", "Ru", "Ru", "Ru", "Ru", "Ru", "Ru", "Ru"], "cell": [[6.75925, 2.341473, 0.0], [1.35185, 7.024419, 0.0], [0.225308, 2.809767, 25.827049]], "positions": [[0.881863, 3.199247, 22.636766], [6.265527, 4.757531, 20.569498], [2.246915, 5.55374, 22.642647], [0.961559, 4.730848, 20.554453], [3.601366, 7.886031, 22.664393], [2.240837, 7.159816, 20.581733], [4.929261, 10.220005, 22.644635], [3.570078, 9.456551, 20.497731], [4.933367, 5.547803, 22.68416], [3.561081, 4.744636, 20.550875], [6.295812, 7.862789, 22.655342], [4.960957, 7.084095, 20.527934], [7.630861, 10.231074, 22.645888], [6.264136, 9.404942, 20.589133], [0.661661, 0.395012, 1.100831], [7.638765, 11.793071, 24.773657], [2.009993, 2.747273, 1.092759], [0.890169, 4.764789, 24.777565], [3.360263, 5.084401, 1.099509], [2.233888, 7.113165, 24.775436], [4.711672, 7.431333, 1.104748], [3.582683, 9.449238, 24.755983], [4.719244, 2.741307, 1.115623], [3.588297, 4.761144, 24.77004], [6.063074, 5.077132, 1.096984], [4.939257, 7.105612, 24.767117], [7.407705, 7.423809, 1.097099], [6.288284, 9.444232, 24.780279], [2.034351, 7.443125, 5.294686], [7.419057, 8.983707, 3.239608], [2.009717, 2.772644, 5.27435], [0.662944, 1.958896, 3.217707], [3.340436, 5.112554, 5.361202], [2.00271, 4.327093, 3.207767], [4.743216, 7.474671, 5.324832], [3.368891, 6.643078, 3.18171], [4.740715, 2.723675, 5.36163], [3.371096, 1.976726, 3.22594], [6.068781, 5.020819, 5.294087], [4.699601, 4.303986, 3.196905], [7.326204, 7.448822, 5.343589], [6.051402, 6.636418, 3.232931], [1.561593, 5.048468, 16.125752], [6.701827, 7.189708, 18.229028], [4.072701, 4.074058, 16.125853], [2.519261, 3.853731, 18.254024], [7.961024, 10.079856, 16.139949], [6.414166, 9.915623, 18.196289], [3.702425, 6.732196, 16.144583], [2.166472, 6.46932, 18.207721], [6.213308, 5.72673, 16.148161], [4.687254, 5.542817, 18.28505], [3.315554, 9.420417, 16.104034], [0.443448, 2.148776, 18.224265], [5.81315, 8.423758, 16.138791], [4.29135, 8.1805, 18.232859], [1.581818, 5.056653, 11.860249], [6.777419, 7.179851, 14.013093], [4.088155, 4.056694, 11.850064], [2.53986, 3.834827, 14.010445], [7.943661, 10.0743, 11.866144], [6.40222, 9.860287, 14.016879], [3.694221, 6.726748, 11.848631], [2.153578, 6.503277, 14.011657], [6.205981, 5.731564, 11.861439], [4.665481, 5.507906, 14.026586], [1.957948, 2.374847, 11.85583], [0.416178, 2.16163, 14.006035], [5.819443, 8.4001, 11.861525], [4.272873, 8.177897, 14.021182], [1.6521, 5.046173, 7.644826], [6.798272, 7.184299, 9.748546], [4.07309, 4.050186, 7.6491], [2.545238, 3.815281, 9.737827], [7.910075, 10.091445, 7.64934], [5.042461, 2.812831, 9.763586], [3.669889, 6.688868, 7.610327], [2.143302, 6.508889, 9.72547], [6.198326, 5.758151, 7.65901], [4.660791, 5.504046, 9.727276], [1.955439, 2.33133, 7.679806], [0.401515, 2.157014, 9.730677], [5.83566, 8.376049, 7.615907], [4.284943, 8.157367, 9.744482]]}, "relaxed_by_dft_angstrom": {"symbols": ["Ru", "Ru", "Ru", "Ru", "Ru", "Ru", "Ru", "Ru", "Ru", "Ru", "Ru", "Ru", "Ru", "Ru", "Ru", "Ru", "Ru", "Ru", "Ru", "Ru", "Ru", "Ru", "Ru", "Ru", "Ru", "Ru", "Ru", "Ru", "Ru", "Ru", "Ru", "Ru", "Rh", "Ru", "Ru", "Ru", "Ru", "Ru", "Ru", "Ru", "Ru", "Ru", "Ru", "Ru", "Ru", "Ru", "Ru", "Ru", "Ru", "Ru", "Ru", "Ru", "Ru", "Ru", "Ru", "Ru", "Ru", "Ru", "Ru", "Ru", "Ru", "Ru", "Ru", "Ru", "Ru", "Ru", "Ru", "Ru", "Ru", "Ru", "Ru", "Ru", "Ru", "Ru", "Ru", "Ru", "Ru", "Ru", "Ru", "Ru", "Ru", "Ru", "Ru", "Ru"], "cell": [[6.75925, 2.341473, 0.0], [1.35185, 7.024419, 0.0], [0.225308, 2.809767, 25.827049]], "positions": [[0.882965, 3.199702, 22.634872], [6.264833, 4.757851, 20.569267], [2.247819, 5.55484, 22.639944], [0.963098, 4.731631, 20.549725], [3.60309, 7.886101, 22.666647], [2.24529, 7.161333, 20.579282], [4.931, 10.219015, 22.643511], [3.571498, 9.459401, 20.501389], [4.934164, 5.548718, 22.683707], [3.563829, 4.740722, 20.551435], [6.296113, 7.861561, 22.654764], [4.963914, 7.083833, 20.52414], [7.633179, 10.230144, 22.644208], [6.266732, 9.404913, 20.589612], [0.661692, 0.399446, 1.097994], [7.638148, 11.794014, 24.7747], [2.007848, 2.749504, 1.090417], [0.890521, 4.766042, 24.77758], [3.358649, 5.087532, 1.097987], [2.233878, 7.114427, 24.773805], [4.709164, 7.4335, 1.10296], [3.582464, 9.45033, 24.756204], [4.719114, 2.744272, 1.114564], [3.588422, 4.761402, 24.771166], [6.061957, 5.078816, 1.095269], [4.938961, 7.106599, 24.767685], [7.406749, 7.424664, 1.095326], [6.289333, 9.445979, 24.780008], [2.027806, 7.452889, 5.291596], [7.416797, 8.987728, 3.239095], [2.007657, 2.778145, 5.272747], [0.661174, 1.963609, 3.217235], [3.335912, 5.114247, 5.364173], [2.000657, 4.332522, 3.203562], [4.740343, 7.479928, 5.326525], [3.365884, 6.646651, 3.181216], [4.738134, 2.727841, 5.367168], [3.36819, 1.980347, 3.226349], [6.064964, 5.03506, 5.286026], [4.693406, 4.307125, 3.195715], [7.321946, 7.457031, 5.336022], [6.046365, 6.642907, 3.2323], [1.559706, 5.048274, 16.124957], [6.69966, 7.190734, 18.229885], [4.070844, 4.074283, 16.127624], [2.515869, 3.854755, 18.256545], [7.958441, 10.080122, 16.140622], [6.410895, 9.916631, 18.197088], [3.699893, 6.731773, 16.14686], [2.159195, 6.470407, 18.207916], [6.211863, 5.727024, 16.148333], [4.685552, 5.5444, 18.28083], [3.314837, 9.420532, 16.104304], [0.443413, 2.149131, 18.22233], [5.811447, 8.42389, 16.139234], [4.287404, 8.180585, 18.236397], [1.582782, 5.052969, 11.86139], [6.776924, 7.177978, 14.014715], [4.089194, 4.054363, 11.853053], [2.540071, 3.833913, 14.012249], [7.945137, 10.071352, 11.867511], [6.402133, 9.859715, 14.016885], [3.695607, 6.723999, 11.850115], [2.153376, 6.501931, 14.012269], [6.207623, 5.728743, 11.859879], [4.664643, 5.507047, 14.027021], [1.960284, 2.371992, 11.855683], [0.415586, 2.160508, 14.007809], [5.821556, 8.396798, 11.864414], [4.271661, 8.17674, 14.022348], [1.655857, 5.036284, 7.645732], [6.800861, 7.18085, 9.748164], [4.07847, 4.046092, 7.654702], [2.548641, 3.809544, 9.737771], [7.917191, 10.0824, 7.652731], [5.04515, 2.808665, 9.763872], [3.675155, 6.68246, 7.60698], [2.147112, 6.503103, 9.725835], [6.207553, 5.747159, 7.665141], [4.662202, 5.499932, 9.728407], [1.958589, 2.325889, 7.678275], [0.405876, 2.150645, 9.735249], [5.841768, 8.370966, 7.617899], [4.287487, 8.154409, 9.74514]]}}, {"cell": "Σ7(0001) twist boundary with one Rh", "site": "in place of one Ru, 0.0 Å from site 10, 12 neighbours at 2.54–3.10 Å and the next at 3.55", "energy_from_the_grain_eV": -0.171, "k_mesh": [5, 5, 1], "energy_eV": -495337.1284682698, "stress_GPa": [[0.6166, 0.0307, -0.0673], [0.0307, 0.5241, 0.4905], [-0.0673, 0.4905, -0.6775]], "total_site_moment_bohr_magnetons": 0.0, "start_made_by": "relaxation in the learned potential PET-OMat", "start_angstrom": {"symbols": ["Ru", "Ru", "Ru", "Ru", "Ru", "Ru", "Ru", "Ru", "Ru", "Ru", "Ru", "Ru", "Ru", "Ru", "Ru", "Ru", "Ru", "Ru", "Ru", "Ru", "Ru", "Ru", "Ru", "Ru", "Ru", "Ru", "Ru", "Ru", "Ru", "Ru", "Ru", "Ru", "Ru", "Ru", "Ru", "Ru", "Ru", "Ru", "Ru", "Ru", "Ru", "Ru", "Ru", "Ru", "Ru", "Ru", "Ru", "Ru", "Ru", "Ru", "Ru", "Ru", "Ru", "Rh", "Ru", "Ru", "Ru", "Ru", "Ru", "Ru", "Ru", "Ru", "Ru", "Ru", "Ru", "Ru", "Ru", "Ru", "Ru", "Ru", "Ru", "Ru", "Ru", "Ru", "Ru", "Ru", "Ru", "Ru", "Ru", "Ru", "Ru", "Ru", "Ru", "Ru"], "cell": [[6.75925, 2.341473, 0.0], [1.35185, 7.024419, 0.0], [0.225308, 2.809767, 25.827049]], "positions": [[0.931944, 3.238131, 22.639685], [6.31075, 4.80108, 20.603681], [2.288709, 5.589243, 22.638483], [0.997833, 4.764419, 20.533674], [3.647441, 7.914798, 22.669106], [2.290639, 7.200271, 20.565127], [4.974633, 10.248182, 22.644479], [3.624447, 9.489163, 20.517613], [4.97307, 5.581585, 22.681852], [3.601484, 4.766006, 20.552114], [6.341938, 7.897434, 22.656753], [5.009572, 7.105118, 20.524262], [7.686778, 10.262521, 22.650982], [6.33024, 9.449062, 20.597635], [0.705034, 0.428963, 1.100624], [7.683637, 11.82675, 24.773266], [2.055837, 2.777479, 1.094285], [0.935968, 4.798065, 24.77615], [3.405766, 5.114943, 1.105614], [2.281969, 7.143849, 24.777847], [4.756008, 7.460622, 1.104814], [3.628221, 9.48028, 24.759293], [4.761387, 2.77268, 1.116329], [3.631738, 4.792356, 24.768551], [6.11076, 5.108271, 1.098518], [4.98553, 7.13782, 24.769523], [7.453833, 7.456874, 1.094317], [6.33496, 9.476863, 24.781365], [2.078888, 7.465342, 5.305633], [7.462159, 9.022638, 3.236091], [2.081785, 2.816834, 5.288659], [0.714517, 1.990691, 3.227685], [3.384317, 5.134259, 5.343729], [2.048082, 4.357925, 3.218524], [4.778266, 7.473105, 5.32067], [3.408959, 6.672576, 3.18701], [4.773604, 2.762851, 5.374917], [3.413063, 2.001542, 3.228842], [6.102238, 5.061471, 5.289236], [4.74286, 4.334064, 3.209116], [7.380232, 7.490777, 5.316662], [6.096679, 6.667805, 3.229896], [1.51632, 5.012638, 16.118492], [6.653167, 7.163988, 18.22929], [4.029085, 4.044991, 16.120278], [2.498448, 3.836669, 18.259316], [7.911965, 10.041828, 16.134709], [6.347489, 9.85691, 18.188114], [3.648841, 6.701441, 16.14863], [2.107281, 6.424142, 18.218572], [6.166801, 5.694993, 16.137778], [4.630039, 5.529547, 18.264151], [3.272068, 9.390892, 16.100255], [0.402407, 2.111675, 18.238384], [5.764559, 8.385524, 16.132628], [4.256187, 8.146633, 18.240519], [1.536966, 5.024114, 11.859295], [6.73076, 7.146175, 14.011854], [4.041723, 4.025639, 11.852709], [2.495498, 3.802018, 14.009714], [7.898842, 10.041246, 11.865259], [6.356878, 9.827128, 14.01661], [3.648562, 6.696014, 11.846868], [2.105973, 6.470928, 14.01328], [6.159943, 5.700454, 11.861154], [4.618891, 5.478779, 14.02483], [1.911476, 2.343252, 11.854736], [0.370408, 2.127855, 14.002709], [5.774232, 8.368756, 11.860679], [4.224737, 8.147125, 14.022849], [1.613656, 5.013787, 7.642658], [6.75383, 7.155792, 9.745284], [4.023582, 4.023839, 7.638758], [2.501364, 3.779211, 9.733997], [7.873112, 10.055395, 7.648332], [4.99911, 2.784922, 9.768941], [3.630084, 6.667051, 7.587037], [2.102349, 6.4769, 9.723596], [6.145673, 5.735605, 7.668263], [4.610982, 5.47171, 9.728376], [1.896684, 2.283477, 7.674964], [0.353201, 2.123698, 9.732032], [5.799829, 8.353547, 7.618066], [4.242394, 8.130333, 9.745432]]}, "relaxed_by_dft_angstrom": {"symbols": ["Ru", "Ru", "Ru", "Ru", "Ru", "Ru", "Ru", "Ru", "Ru", "Ru", "Ru", "Ru", "Ru", "Ru", "Ru", "Ru", "Ru", "Ru", "Ru", "Ru", "Ru", "Ru", "Ru", "Ru", "Ru", "Ru", "Ru", "Ru", "Ru", "Ru", "Ru", "Ru", "Ru", "Ru", "Ru", "Ru", "Ru", "Ru", "Ru", "Ru", "Ru", "Ru", "Ru", "Ru", "Ru", "Ru", "Ru", "Ru", "Ru", "Ru", "Ru", "Ru", "Ru", "Rh", "Ru", "Ru", "Ru", "Ru", "Ru", "Ru", "Ru", "Ru", "Ru", "Ru", "Ru", "Ru", "Ru", "Ru", "Ru", "Ru", "Ru", "Ru", "Ru", "Ru", "Ru", "Ru", "Ru", "Ru", "Ru", "Ru", "Ru", "Ru", "Ru", "Ru"], "cell": [[6.75925, 2.341473, 0.0], [1.35185, 7.024419, 0.0], [0.225308, 2.809767, 25.827049]], "positions": [[0.932484, 3.232342, 22.639512], [6.309399, 4.790559, 20.604825], [2.291838, 5.581304, 22.641658], [1.002179, 4.759156, 20.539583], [3.649854, 7.911412, 22.669602], [2.290405, 7.182513, 20.577496], [4.978245, 10.241198, 22.645358], [3.618318, 9.485897, 20.515385], [4.977629, 5.577031, 22.682006], [3.605078, 4.762727, 20.554298], [6.342005, 7.89214, 22.657623], [5.005984, 7.099327, 20.520712], [7.685425, 10.256341, 22.651781], [6.332296, 9.440918, 20.592787], [0.706134, 0.427268, 1.101748], [7.685111, 11.823173, 24.776439], [2.056906, 2.775901, 1.095808], [0.937166, 4.794928, 24.775556], [3.406841, 5.113331, 1.106385], [2.282958, 7.140824, 24.778656], [4.757149, 7.458223, 1.10417], [3.629242, 9.477136, 24.760211], [4.762623, 2.771109, 1.11529], [3.633072, 4.790135, 24.768972], [6.112033, 5.10637, 1.099334], [4.986717, 7.135169, 24.770693], [7.45488, 7.455237, 1.095703], [6.33684, 9.473802, 24.78117], [2.08043, 7.462628, 5.307202], [7.462585, 9.021095, 3.237249], [2.083834, 2.815754, 5.284033], [0.71429, 1.988863, 3.227137], [3.382614, 5.133172, 5.344595], [2.048353, 4.35795, 3.218221], [4.779256, 7.4739, 5.321068], [3.410741, 6.672372, 3.188485], [4.772731, 2.762522, 5.371977], [3.415249, 1.999732, 3.228388], [6.104411, 5.057483, 5.291877], [4.74356, 4.333393, 3.210655], [7.382182, 7.488437, 5.319381], [6.097447, 6.665728, 3.231148], [1.514199, 5.015299, 16.118409], [6.653232, 7.175055, 18.232257], [4.026429, 4.049288, 16.120476], [2.49517, 3.843829, 18.260986], [7.90839, 10.049509, 16.130885], [6.344116, 9.867163, 18.188479], [3.647719, 6.707001, 16.147324], [2.103843, 6.437393, 18.20856], [6.16641, 5.698532, 16.13882], [4.624759, 5.535061, 18.266813], [3.270489, 9.396522, 16.097549], [0.400775, 2.119588, 18.236155], [5.763007, 8.392664, 16.134175], [4.253566, 8.147666, 18.235785], [1.536631, 5.026328, 11.859536], [6.729189, 7.149796, 14.013209], [4.040264, 4.027901, 11.854358], [2.493537, 3.80446, 14.006821], [7.897674, 10.043556, 11.864571], [6.355824, 9.828913, 14.014084], [3.64921, 6.697046, 11.849484], [2.102908, 6.474643, 14.012341], [6.160066, 5.702693, 11.860491], [4.618897, 5.483129, 14.023342], [1.911935, 2.344283, 11.854239], [0.368698, 2.130866, 14.001029], [5.773876, 8.370229, 11.861313], [4.224677, 8.151138, 14.020934], [1.614189, 5.015712, 7.643805], [6.753768, 7.156252, 9.744263], [4.02478, 4.024171, 7.638732], [2.501298, 3.779918, 9.731745], [7.8724, 10.057564, 7.646644], [4.999483, 2.78547, 9.767324], [3.629919, 6.665675, 7.590517], [2.101937, 6.478389, 9.723384], [6.14669, 5.738665, 7.663781], [4.612394, 5.473231, 9.727239], [1.899083, 2.287074, 7.673076], [0.353656, 2.125405, 9.732468], [5.798055, 8.354212, 7.618984], [4.241538, 8.131537, 9.743449]]}}], "run_times": ["r²SCAN lattice constants in the DFT code (2 atoms): 54 s on 16 vCPUs (Intel Xeon).", "r²SCAN equation of state in the DFT code (2 atoms): 19 s on 16 vCPUs (AMD EPYC).", "vibrations with the learned potential PET-OMat (96 atoms): 56 s on 16 vCPUs (AMD EPYC).", "search for sites, and vibrations, with the learned potential PET-OMat, 4 runs (80 to 96 atoms): 75 to 160 s each on 16 vCPUs (AMD EPYC, Intel Xeon).", "r²SCAN relaxation, 14 runs (80 to 96 atoms): 39 to 713 s each on 16 vCPUs (AMD EPYC, Intel Xeon).", "search for the boundary's structure with the learned potential PET-OMat, 3 runs (80 to 88 atoms): 65 to 67 s each on 16 vCPUs (AMD EPYC)."]}